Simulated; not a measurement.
{"material": "Cd in Au at 850 K", "family": "solutes at the grain boundaries of liners, plugs and other chip metals", "design": {"metal": "Au", "solute": "Cd", "kelvin": 850}, "subject": "A solute's segregation to high-angle grain boundaries of a metal", "method": "The DFT code: r²SCAN with PAW at 420 eV and Gaussian smearing of 0.2 eV, extrapolated to none, with spin where the host is Co, and a starting spin on solutes that may keep one. One solute lies in a crystal of 96 to 128 atoms, or at one of three high-angle boundaries in a periodic bicrystal of 80 to 112. The learned potential PET-OMat (or PET-MAD, for Ti, and for O and F in Co, Mo and W) picks up to four sites at each, and DFT relaxes them. The boundaries' widths, the harmonic vibrations and the thermal expansion come from such a potential. White and Coghlan's isotherm combines the sites. Each energy is corrected, from DFT's stress, for the strain that the cell would release if the grain could swell or the boundary widen. The boundary's stiffness is the potential's.", "check_against_measurements": {"summary": "No usable free energy of one solute was found measured in any of these metals, so the checks are on others. On fourteen pairs in Cu, Ni, Al, Pt and Nb, the change between two solutes was 0.28 eV off, against 0.46 for predicting no change, and on ten in Fe it was 0.55 against 0.35, mostly since P and S were 1.1 and 0.7 eV too strong, with nearly every large change in the right direction. The measured values were about 0.6 of ours, so the error grows with the strength. Four pairs in hcp metals were checked, which is too few for a verdict. Ca and Y in Mg (−0.37 and −0.25 eV) were near the −0.32 and −0.27 that we derived from single boundaries' profiles (Mouhib 2024, whose own value from the peak is about −0.16, and Robson 2016). Co and Cr in Zr were too strong by 1.2 and 0.5 eV, against tracer diffusion's −0.07 and 0 (Corvalán Moya 2007), and the cause is unchecked. In an as-grown Ru film, which needn't be at equilibrium, one impurity that segregates in our calculation wasn't enriched at the boundaries (Wang and co-workers). Nothing checks the deepest site or the added volume, and the clean boundaries' energies, which the reports print, failed a check against hot metals, by threefold in W and Mo.", "properties": {"free energy of segregation to the boundaries": {"bar": "unchecked", "least_change_taken_as_resolved": "0.7 eV"}}, "failed": {"a clean boundary's energy": "an error in a change of 0.60 in the logarithm, against a bar of 0.30 and 0.50 for predicting no change"}}, "limits": "Three ordered boundaries stand for a polycrystal's. The sites fill independently, so solutes neither attract nor repel one another, beyond their own images 5 to 10 Å away. Whether the solute would dissolve or precipitate isn't tested. A site is set aside if the boundary rebuilds around it and stays so without the solute. In the small cell one grain can slide about 1 Å towards a solute. Such sites are kept, and their number is rough. A solute with no preference comes out near −0.05 eV, since the sites that are counted can make several monolayers. The boundaries in Ti, hcp Co and Au include twins or other boundaries of low energy, since some that are more general rebuild in the potential. r²SCAN in the DFT code gives hcp Co a fault of −75 mJ/m², against a measured 27 (Korner 1983), and magnetises Pd, which is held nonmagnetic here. The causes are unchecked. A solute with spin starts from one state in each cell, and no lower one is sought. In test cells of non-magnetic metals, of which only Cu's had a grain boundary, other starts lowered none by more than 0.13 eV, except Co in Au (0.7 eV). At the twist boundaries of Ti and hcp Co, the k-mesh lacks some of the cell's symmetry along its long axis, which the DFT code may warn of. The effect wasn't measured.", "values": [{"property": "volume that one dissolved atom adds", "value": 1.862, "unit": "Å³"}, {"property": "free energy of segregation to the boundaries", "value": -0.244, "unit": "eV"}, {"property": "segregation energy at the deepest site that was calculated", "value": -0.152, "unit": "eV"}], "free_energy_of_segregation_eV_by_kelvin": {"400": -0.166, "500": -0.183, "600": -0.2, "700": -0.218, "800": -0.235, "900": -0.253}, "report": "Au is fcc here, with a = 4.124 Å and a bulk modulus of 153 GPa.\nIn the grain, Cd (in place of one Au, 12 neighbours at 2.93 Å and the next at 4.12) changes the volume by +1.86 Å³, or +11% of one Au atom's. The learned potential PET-OMat relaxed that cell, and r²SCAN's forces on it were too small to ask for a further step.\nThe energy to move one Cd from the grain to each site, without vibrations, so that a negative one attracts it. The learned potential PET-OMat picked and first relaxed these sites, and r²SCAN in the DFT code relaxed them further wherever its forces asked for that. A site's number names a place in that clean boundary, and is the same for every solute in this metal. Its count can take in other sites that are nearly alike.\n  Σ9(221) tilt, clean 0.28 J/m² at 0 K:\n    -0.09 eV, counted as 7.8 sites/nm² (in place of one Au, 0.1 Å from site 4, with like sites only 2.92 Å apart, 12 neighbours at 2.85–3.50 Å and the next at 3.99)\n    -0.08 eV, counted as 7.8 sites/nm² (in place of one Au, 0.2 Å from site 3, with like sites only 2.92 Å apart, 11 neighbours at 2.76–3.35 Å and the next at 3.92)\n    -0.07 eV, counted as 3.9 sites/nm² (in place of one Au, 0.0 Å from site 10, with like sites only 2.92 Å apart, 12 neighbours at 2.84–3.00 Å and the next at 4.05)\n  Σ11(113) tilt, clean 0.12 J/m² at 0 K:\n    -0.11 eV, counted as 21.3 sites/nm² (in place of one Au, 0.0 Å from site 3, with like sites only 2.92 Å apart, 12 neighbours at 2.92–3.00 Å and the next at 4.13)\n    -0.05 eV, counted as 14.2 sites/nm² (in place of one Au, 0.0 Å from site 1, with like sites only 2.75 Å apart, 11 neighbours at 2.74–2.98 Å and the next at 3.98)\n    -0.02 eV, counted as 7.1 sites/nm² (in place of one Au, 0.0 Å from site 4, with like sites only 2.86 Å apart, 12 neighbours at 2.88–2.99 Å and the next at 4.02)\n  Σ5(100) twist, clean 0.32 J/m² at 0 K:\n    -0.15 eV, counted as 4.7 sites/nm² (in place of one Au, 0.0 Å from site 2, 12 neighbours at 2.97–3.09 Å and the next at 4.06)\n    -0.09 eV, counted as 18.8 sites/nm² (in place of one Au, 0.0 Å from site 3, 12 neighbours at 2.85–3.10 Å and the next at 4.02)\n    -0.08 eV, counted as 18.8 sites/nm² (in place of one Au, 0.1 Å from site 1, with like sites only 2.70 Å apart, 10 neighbours at 2.70–3.05 Å and the next at 3.51)\n    Sites set aside, since the metal stayed rebuilt in the potential once the solute was gone: 1.\nTo the three boundaries together, at 850 K and a quarter of a monolayer, the free energy of segregation is -0.24 eV. It would be -0.17 without the vibrations and thermal expansion, which are the learned potential's, on the structures that it relaxed.", "cells": [{"cell": "clean grain", "dft_version": "0.2.0", "k_mesh": [6, 6, 6], "energy_eV": -1421658.4147126144, "stress_GPa": [[-0.0061, 0.0, 0.0], [0.0, -0.0061, 0.0], [0.0, 0.0, -0.0061]], "total_site_moment_bohr_magnetons": 0.0, "start_made_by": "the ideal lattice", "start_angstrom": {"symbols": ["Au", "Au", "Au", "Au", "Au", "Au", "Au", "Au", "Au", "Au", "Au", "Au", "Au", "Au", "Au", "Au", "Au", "Au", "Au", "Au", "Au", "Au", "Au", "Au", "Au", "Au", "Au", "Au", "Au", "Au", "Au", "Au", "Au", "Au", "Au", "Au", "Au", "Au", "Au", "Au", "Au", "Au", "Au", "Au", "Au", "Au", "Au", "Au", "Au", "Au", "Au", "Au", "Au", "Au", "Au", "Au", "Au", "Au", "Au", "Au", "Au", "Au", "Au", "Au", "Au", "Au", "Au", "Au", "Au", "Au", "Au", "Au", "Au", "Au", "Au", "Au", "Au", "Au", "Au", "Au", "Au", "Au", "Au", "Au", "Au", "Au", "Au", "Au", "Au", "Au", "Au", "Au", "Au", "Au", "Au", "Au", "Au", "Au", "Au", "Au", "Au", "Au", "Au", "Au", "Au", "Au", "Au", "Au"], "cell": [[12.3729, 0.0, 0.0], [0.0, 12.3729, 0.0], [0.0, 0.0, 12.3729]], "positions": [[0.0, 0.0, 0.0], [0.0, 2.06215, 2.06215], [2.06215, 0.0, 2.06215], [2.06215, 2.06215, 0.0], [0.0, 0.0, 4.1243], [0.0, 2.06215, 6.18645], [2.06215, 0.0, 6.18645], [2.06215, 2.06215, 4.1243], [0.0, 0.0, 8.2486], [0.0, 2.06215, 10.31075], [2.06215, 0.0, 10.31075], [2.06215, 2.06215, 8.2486], [0.0, 4.1243, 0.0], [0.0, 6.18645, 2.06215], [2.06215, 4.1243, 2.06215], [2.06215, 6.18645, 0.0], [0.0, 4.1243, 4.1243], [0.0, 6.18645, 6.18645], [2.06215, 4.1243, 6.18645], [2.06215, 6.18645, 4.1243], [0.0, 4.1243, 8.2486], [0.0, 6.18645, 10.31075], [2.06215, 4.1243, 10.31075], [2.06215, 6.18645, 8.2486], [0.0, 8.2486, 0.0], [0.0, 10.31075, 2.06215], [2.06215, 8.2486, 2.06215], [2.06215, 10.31075, 0.0], [0.0, 8.2486, 4.1243], [0.0, 10.31075, 6.18645], [2.06215, 8.2486, 6.18645], [2.06215, 10.31075, 4.1243], [0.0, 8.2486, 8.2486], [0.0, 10.31075, 10.31075], [2.06215, 8.2486, 10.31075], [2.06215, 10.31075, 8.2486], [4.1243, 0.0, 0.0], [4.1243, 2.06215, 2.06215], [6.18645, 0.0, 2.06215], [6.18645, 2.06215, 0.0], [4.1243, 0.0, 4.1243], [4.1243, 2.06215, 6.18645], [6.18645, 0.0, 6.18645], [6.18645, 2.06215, 4.1243], [4.1243, 0.0, 8.2486], [4.1243, 2.06215, 10.31075], [6.18645, 0.0, 10.31075], [6.18645, 2.06215, 8.2486], [4.1243, 4.1243, 0.0], [4.1243, 6.18645, 2.06215], [6.18645, 4.1243, 2.06215], [6.18645, 6.18645, 0.0], [4.1243, 4.1243, 4.1243], [4.1243, 6.18645, 6.18645], [6.18645, 4.1243, 6.18645], [6.18645, 6.18645, 4.1243], [4.1243, 4.1243, 8.2486], [4.1243, 6.18645, 10.31075], [6.18645, 4.1243, 10.31075], [6.18645, 6.18645, 8.2486], [4.1243, 8.2486, 0.0], [4.1243, 10.31075, 2.06215], [6.18645, 8.2486, 2.06215], [6.18645, 10.31075, 0.0], [4.1243, 8.2486, 4.1243], [4.1243, 10.31075, 6.18645], [6.18645, 8.2486, 6.18645], [6.18645, 10.31075, 4.1243], [4.1243, 8.2486, 8.2486], [4.1243, 10.31075, 10.31075], [6.18645, 8.2486, 10.31075], [6.18645, 10.31075, 8.2486], [8.2486, 0.0, 0.0], [8.2486, 2.06215, 2.06215], [10.31075, 0.0, 2.06215], [10.31075, 2.06215, 0.0], [8.2486, 0.0, 4.1243], [8.2486, 2.06215, 6.18645], [10.31075, 0.0, 6.18645], [10.31075, 2.06215, 4.1243], [8.2486, 0.0, 8.2486], [8.2486, 2.06215, 10.31075], [10.31075, 0.0, 10.31075], [10.31075, 2.06215, 8.2486], [8.2486, 4.1243, 0.0], [8.2486, 6.18645, 2.06215], [10.31075, 4.1243, 2.06215], [10.31075, 6.18645, 0.0], [8.2486, 4.1243, 4.1243], [8.2486, 6.18645, 6.18645], [10.31075, 4.1243, 6.18645], [10.31075, 6.18645, 4.1243], [8.2486, 4.1243, 8.2486], [8.2486, 6.18645, 10.31075], [10.31075, 4.1243, 10.31075], [10.31075, 6.18645, 8.2486], [8.2486, 8.2486, 0.0], [8.2486, 10.31075, 2.06215], [10.31075, 8.2486, 2.06215], [10.31075, 10.31075, 0.0], [8.2486, 8.2486, 4.1243], [8.2486, 10.31075, 6.18645], [10.31075, 8.2486, 6.18645], [10.31075, 10.31075, 4.1243], [8.2486, 8.2486, 8.2486], [8.2486, 10.31075, 10.31075], [10.31075, 8.2486, 10.31075], [10.31075, 10.31075, 8.2486]]}, "relaxed_by_dft_angstrom": {"symbols": ["Au", "Au", "Au", "Au", "Au", "Au", "Au", "Au", "Au", "Au", "Au", "Au", "Au", "Au", "Au", "Au", "Au", "Au", "Au", "Au", "Au", "Au", "Au", "Au", "Au", "Au", "Au", "Au", "Au", "Au", "Au", "Au", "Au", "Au", "Au", "Au", "Au", "Au", "Au", "Au", "Au", "Au", "Au", "Au", "Au", "Au", "Au", "Au", "Au", "Au", "Au", "Au", "Au", "Au", "Au", "Au", "Au", "Au", "Au", "Au", "Au", "Au", "Au", "Au", "Au", "Au", "Au", "Au", "Au", "Au", "Au", "Au", "Au", "Au", "Au", "Au", "Au", "Au", "Au", "Au", "Au", "Au", "Au", "Au", "Au", "Au", "Au", "Au", "Au", "Au", "Au", "Au", "Au", "Au", "Au", "Au", "Au", "Au", "Au", "Au", "Au", "Au", "Au", "Au", "Au", "Au", "Au", "Au"], "cell": [[12.3729, 0.0, 0.0], [0.0, 12.3729, 0.0], [0.0, 0.0, 12.3729]], "positions": [[0.0, 0.0, 0.0], [0.0, 2.06215, 2.06215], [2.06215, 0.0, 2.06215], [2.06215, 2.06215, 0.0], [0.0, 0.0, 4.1243], [0.0, 2.06215, 6.18645], [2.06215, 0.0, 6.18645], [2.06215, 2.06215, 4.1243], [0.0, 0.0, 8.2486], [0.0, 2.06215, 10.31075], [2.06215, 0.0, 10.31075], [2.06215, 2.06215, 8.2486], [0.0, 4.1243, 0.0], [0.0, 6.18645, 2.06215], [2.06215, 4.1243, 2.06215], [2.06215, 6.18645, 0.0], [0.0, 4.1243, 4.1243], [0.0, 6.18645, 6.18645], [2.06215, 4.1243, 6.18645], [2.06215, 6.18645, 4.1243], [0.0, 4.1243, 8.2486], [0.0, 6.18645, 10.31075], [2.06215, 4.1243, 10.31075], [2.06215, 6.18645, 8.2486], [0.0, 8.2486, 0.0], [0.0, 10.31075, 2.06215], [2.06215, 8.2486, 2.06215], [2.06215, 10.31075, 0.0], [0.0, 8.2486, 4.1243], [0.0, 10.31075, 6.18645], [2.06215, 8.2486, 6.18645], [2.06215, 10.31075, 4.1243], [0.0, 8.2486, 8.2486], [0.0, 10.31075, 10.31075], [2.06215, 8.2486, 10.31075], [2.06215, 10.31075, 8.2486], [4.1243, 0.0, 0.0], [4.1243, 2.06215, 2.06215], [6.18645, 0.0, 2.06215], [6.18645, 2.06215, 0.0], [4.1243, 0.0, 4.1243], [4.1243, 2.06215, 6.18645], [6.18645, 0.0, 6.18645], [6.18645, 2.06215, 4.1243], [4.1243, 0.0, 8.2486], [4.1243, 2.06215, 10.31075], [6.18645, 0.0, 10.31075], [6.18645, 2.06215, 8.2486], [4.1243, 4.1243, 0.0], [4.1243, 6.18645, 2.06215], [6.18645, 4.1243, 2.06215], [6.18645, 6.18645, 0.0], [4.1243, 4.1243, 4.1243], [4.1243, 6.18645, 6.18645], [6.18645, 4.1243, 6.18645], [6.18645, 6.18645, 4.1243], [4.1243, 4.1243, 8.2486], [4.1243, 6.18645, 10.31075], [6.18645, 4.1243, 10.31075], [6.18645, 6.18645, 8.2486], [4.1243, 8.2486, 0.0], [4.1243, 10.31075, 2.06215], [6.18645, 8.2486, 2.06215], [6.18645, 10.31075, 0.0], [4.1243, 8.2486, 4.1243], [4.1243, 10.31075, 6.18645], [6.18645, 8.2486, 6.18645], [6.18645, 10.31075, 4.1243], [4.1243, 8.2486, 8.2486], [4.1243, 10.31075, 10.31075], [6.18645, 8.2486, 10.31075], [6.18645, 10.31075, 8.2486], [8.2486, 0.0, 0.0], [8.2486, 2.06215, 2.06215], [10.31075, 0.0, 2.06215], [10.31075, 2.06215, 0.0], [8.2486, 0.0, 4.1243], [8.2486, 2.06215, 6.18645], [10.31075, 0.0, 6.18645], [10.31075, 2.06215, 4.1243], [8.2486, 0.0, 8.2486], [8.2486, 2.06215, 10.31075], [10.31075, 0.0, 10.31075], [10.31075, 2.06215, 8.2486], [8.2486, 4.1243, 0.0], [8.2486, 6.18645, 2.06215], [10.31075, 4.1243, 2.06215], [10.31075, 6.18645, 0.0], [8.2486, 4.1243, 4.1243], [8.2486, 6.18645, 6.18645], [10.31075, 4.1243, 6.18645], [10.31075, 6.18645, 4.1243], [8.2486, 4.1243, 8.2486], [8.2486, 6.18645, 10.31075], [10.31075, 4.1243, 10.31075], [10.31075, 6.18645, 8.2486], [8.2486, 8.2486, 0.0], [8.2486, 10.31075, 2.06215], [10.31075, 8.2486, 2.06215], [10.31075, 10.31075, 0.0], [8.2486, 8.2486, 4.1243], [8.2486, 10.31075, 6.18645], [10.31075, 8.2486, 6.18645], [10.31075, 10.31075, 4.1243], [8.2486, 8.2486, 8.2486], [8.2486, 10.31075, 10.31075], [10.31075, 8.2486, 10.31075], [10.31075, 10.31075, 8.2486]]}}, {"cell": "grain with one Cd", "site": "in place of one Au, 12 neighbours at 2.93 Å and the next at 4.12", "energy_from_the_grain_eV": 0.0, "k_mesh": [6, 6, 6], "energy_eV": -1416763.6714253644, "stress_GPa": [[-0.1563, -0.0, -0.0], [-0.0, -0.1563, -0.0], [-0.0, -0.0, -0.1563]], "total_site_moment_bohr_magnetons": 0.0, "start_made_by": "relaxation in the learned potential PET-OMat", "start_angstrom": {"symbols": ["Cd", "Au", "Au", "Au", "Au", "Au", "Au", "Au", "Au", "Au", "Au", "Au", "Au", "Au", "Au", "Au", "Au", "Au", "Au", "Au", "Au", "Au", "Au", "Au", "Au", "Au", "Au", "Au", "Au", "Au", "Au", "Au", "Au", "Au", "Au", "Au", "Au", "Au", "Au", "Au", "Au", "Au", "Au", "Au", "Au", "Au", "Au", "Au", "Au", "Au", "Au", "Au", "Au", "Au", "Au", "Au", "Au", "Au", "Au", "Au", "Au", "Au", "Au", "Au", "Au", "Au", "Au", "Au", "Au", "Au", "Au", "Au", "Au", "Au", "Au", "Au", "Au", "Au", "Au", "Au", "Au", "Au", "Au", "Au", "Au", "Au", "Au", "Au", "Au", "Au", "Au", "Au", "Au", "Au", "Au", "Au", "Au", "Au", "Au", "Au", "Au", "Au", "Au", "Au", "Au", "Au", "Au", "Au"], "cell": [[12.3729, 0.0, 0.0], [0.0, 12.3729, 0.0], [0.0, 0.0, 12.3729]], "positions": [[0.001141, 0.002503, 0.005775], [0.001141, 2.071764, 2.075036], [2.070402, 0.002503, 2.075036], [2.070402, 2.071764, 0.005775], [0.001141, 0.002503, 4.129455], [0.001141, 2.063841, 6.192225], [2.062479, 0.002503, 6.192225], [2.066078, 2.06744, 4.133495], [0.001141, 0.002503, 8.254995], [0.001141, 2.071764, 10.309414], [2.070402, 0.002503, 10.309414], [2.066078, 2.06744, 8.250955], [0.001141, 4.126183, 0.005775], [0.001141, 6.188953, 2.067113], [2.066078, 4.130223, 2.070712], [2.062479, 6.188953, 0.005775], [0.001141, 4.133933, 4.137205], [0.001141, 6.188953, 6.192225], [2.064896, 4.127667, 6.192225], [2.064896, 6.188953, 4.130939], [0.001141, 4.133933, 8.247245], [0.001141, 6.188953, 10.317337], [2.066078, 4.130223, 10.313738], [2.064896, 6.188953, 8.253511], [0.001141, 8.251723, 0.005775], [0.001141, 10.306142, 2.075036], [2.066078, 8.247683, 2.070712], [2.070402, 10.306142, 0.005775], [0.001141, 8.243973, 4.137205], [0.001141, 10.314065, 6.192225], [2.064896, 8.250239, 6.192225], [2.066078, 10.310466, 4.133495], [0.001141, 8.243973, 8.247245], [0.001141, 10.306142, 10.309414], [2.066078, 8.247683, 10.313738], [2.066078, 10.310466, 8.250955], [4.124821, 0.002503, 0.005775], [4.128861, 2.06744, 2.070712], [6.187591, 0.002503, 2.067113], [6.187591, 2.063841, 0.005775], [4.132572, 0.002503, 4.137205], [4.126306, 2.066258, 6.192225], [6.187591, 0.002503, 6.192225], [6.187591, 2.066258, 4.130939], [4.132572, 0.002503, 8.247245], [4.128861, 2.06744, 10.313738], [6.187591, 0.002503, 10.317337], [6.187591, 2.066258, 8.253511], [4.132572, 4.133933, 0.005775], [4.126306, 6.188953, 2.06953], [6.187591, 4.127667, 2.06953], [6.187591, 6.188953, 0.005775], [4.126761, 4.128123, 4.131395], [4.126217, 6.188953, 6.192225], [6.187591, 4.127579, 6.192225], [6.187591, 6.188953, 4.130851], [4.126761, 4.128123, 8.253055], [4.126306, 6.188953, 10.314921], [6.187591, 4.127667, 10.314921], [6.187591, 6.188953, 8.253599], [4.132572, 8.243973, 0.005775], [4.128861, 10.310466, 2.070712], [6.187591, 8.250239, 2.06953], [6.187591, 10.314065, 0.005775], [4.126761, 8.249783, 4.131395], [4.126306, 10.311649, 6.192225], [6.187591, 8.250327, 6.192225], [6.187591, 10.311649, 4.130939], [4.126761, 8.249783, 8.253055], [4.128861, 10.310466, 10.313738], [6.187591, 8.250239, 10.314921], [6.187591, 10.311649, 8.253511], [8.250361, 0.002503, 0.005775], [8.246322, 2.06744, 2.070712], [10.304781, 0.002503, 2.075036], [10.304781, 2.071764, 0.005775], [8.242611, 0.002503, 4.137205], [8.248877, 2.066258, 6.192225], [10.312704, 0.002503, 6.192225], [10.309105, 2.06744, 4.133495], [8.242611, 0.002503, 8.247245], [8.246322, 2.06744, 10.313738], [10.304781, 0.002503, 10.309414], [10.309105, 2.06744, 8.250955], [8.242611, 4.133933, 0.005775], [8.248877, 6.188953, 2.06953], [10.309105, 4.130223, 2.070712], [10.312704, 6.188953, 0.005775], [8.248422, 4.128123, 4.131395], [8.248966, 6.188953, 6.192225], [10.310287, 4.127667, 6.192225], [10.310287, 6.188953, 4.130939], [8.248422, 4.128123, 8.253055], [8.248877, 6.188953, 10.314921], [10.309105, 4.130223, 10.313738], [10.310287, 6.188953, 8.253511], [8.242611, 8.243973, 0.005775], [8.246322, 10.310466, 2.070712], [10.309105, 8.247683, 2.070712], [10.304781, 10.306142, 0.005775], [8.248422, 8.249783, 4.131395], [8.248877, 10.311649, 6.192225], [10.310287, 8.250239, 6.192225], [10.309105, 10.310466, 4.133495], [8.248422, 8.249783, 8.253055], [8.246322, 10.310466, 10.313738], [10.309105, 8.247683, 10.313738], [10.309105, 10.310466, 8.250955]]}, "relaxed_by_dft_angstrom": {"symbols": ["Cd", "Au", "Au", "Au", "Au", "Au", "Au", "Au", "Au", "Au", "Au", "Au", "Au", "Au", "Au", "Au", "Au", "Au", "Au", "Au", "Au", "Au", "Au", "Au", "Au", "Au", "Au", "Au", "Au", "Au", "Au", "Au", "Au", "Au", "Au", "Au", "Au", "Au", "Au", "Au", "Au", "Au", "Au", "Au", "Au", "Au", "Au", "Au", "Au", "Au", "Au", "Au", "Au", "Au", "Au", "Au", "Au", "Au", "Au", "Au", "Au", "Au", "Au", "Au", "Au", "Au", "Au", "Au", "Au", "Au", "Au", "Au", "Au", "Au", "Au", "Au", "Au", "Au", "Au", "Au", "Au", "Au", "Au", "Au", "Au", "Au", "Au", "Au", "Au", "Au", "Au", "Au", "Au", "Au", "Au", "Au", "Au", "Au", "Au", "Au", "Au", "Au", "Au", "Au", "Au", "Au", "Au", "Au"], "cell": [[12.3729, 0.0, 0.0], [0.0, 12.3729, 0.0], [0.0, 0.0, 12.3729]], "positions": [[0.001141, 0.002503, 0.005775], [0.001141, 2.071764, 2.075036], [2.070402, 0.002503, 2.075036], [2.070402, 2.071764, 0.005775], [0.001141, 0.002503, 4.129455], [0.001141, 2.063841, 6.192225], [2.062479, 0.002503, 6.192225], [2.066078, 2.06744, 4.133495], [0.001141, 0.002503, 8.254995], [0.001141, 2.071764, 10.309414], [2.070402, 0.002503, 10.309414], [2.066078, 2.06744, 8.250955], [0.001141, 4.126183, 0.005775], [0.001141, 6.188953, 2.067113], [2.066078, 4.130223, 2.070712], [2.062479, 6.188953, 0.005775], [0.001141, 4.133933, 4.137205], [0.001141, 6.188953, 6.192225], [2.064896, 4.127667, 6.192225], [2.064896, 6.188953, 4.130939], [0.001141, 4.133933, 8.247245], [0.001141, 6.188953, 10.317337], [2.066078, 4.130223, 10.313738], [2.064896, 6.188953, 8.253511], [0.001141, 8.251723, 0.005775], [0.001141, 10.306142, 2.075036], [2.066078, 8.247683, 2.070712], [2.070402, 10.306142, 0.005775], [0.001141, 8.243973, 4.137205], [0.001141, 10.314065, 6.192225], [2.064896, 8.250239, 6.192225], [2.066078, 10.310466, 4.133495], [0.001141, 8.243973, 8.247245], [0.001141, 10.306142, 10.309414], [2.066078, 8.247683, 10.313738], [2.066078, 10.310466, 8.250955], [4.124821, 0.002503, 0.005775], [4.128861, 2.06744, 2.070712], [6.187591, 0.002503, 2.067113], [6.187591, 2.063841, 0.005775], [4.132571, 0.002503, 4.137205], [4.126305, 2.066258, 6.192225], [6.187591, 0.002503, 6.192225], [6.187591, 2.066258, 4.130939], [4.132571, 0.002503, 8.247245], [4.128861, 2.06744, 10.313738], [6.187591, 0.002503, 10.317337], [6.187591, 2.066258, 8.253511], [4.132571, 4.133933, 0.005775], [4.126305, 6.188953, 2.06953], [6.187591, 4.127667, 2.06953], [6.187591, 6.188953, 0.005775], [4.126761, 4.128123, 4.131395], [4.126217, 6.188953, 6.192225], [6.187591, 4.127579, 6.192225], [6.187591, 6.188953, 4.130851], [4.126761, 4.128123, 8.253055], [4.126305, 6.188953, 10.314921], [6.187591, 4.127667, 10.314921], [6.187591, 6.188953, 8.253599], [4.132571, 8.243973, 0.005775], [4.128861, 10.310466, 2.070712], [6.187591, 8.250239, 2.06953], [6.187591, 10.314065, 0.005775], [4.126761, 8.249783, 4.131395], [4.126305, 10.311649, 6.192225], [6.187591, 8.250327, 6.192225], [6.187591, 10.311649, 4.130939], [4.126761, 8.249783, 8.253055], [4.128861, 10.310466, 10.313738], [6.187591, 8.250239, 10.314921], [6.187591, 10.311649, 8.253511], [8.250361, 0.002503, 0.005775], [8.246321, 2.06744, 2.070712], [10.30478, 0.002503, 2.075036], [10.30478, 2.071764, 0.005775], [8.242611, 0.002503, 4.137205], [8.248877, 2.066258, 6.192225], [10.312703, 0.002503, 6.192225], [10.309104, 2.06744, 4.133495], [8.242611, 0.002503, 8.247245], [8.246321, 2.06744, 10.313738], [10.30478, 0.002503, 10.309414], [10.309104, 2.06744, 8.250955], [8.242611, 4.133933, 0.005775], [8.248877, 6.188953, 2.06953], [10.309104, 4.130223, 2.070712], [10.312703, 6.188953, 0.005775], [8.248421, 4.128123, 4.131395], [8.248965, 6.188953, 6.192225], [10.310287, 4.127667, 6.192225], [10.310287, 6.188953, 4.130939], [8.248421, 4.128123, 8.253055], [8.248877, 6.188953, 10.314921], [10.309104, 4.130223, 10.313738], [10.310287, 6.188953, 8.253511], [8.242611, 8.243973, 0.005775], [8.246321, 10.310466, 2.070712], [10.309104, 8.247683, 2.070712], [10.30478, 10.306142, 0.005775], [8.248421, 8.249783, 4.131395], [8.248877, 10.311649, 6.192225], [10.310287, 8.250239, 6.192225], [10.309104, 10.310466, 4.133495], [8.248421, 8.249783, 8.253055], [8.246321, 10.310466, 10.313738], [10.309104, 8.247683, 10.313738], [10.309104, 10.310466, 8.250955]]}}, {"cell": "clean Σ9(221) tilt boundary", "k_mesh": [4, 4, 2], "energy_eV": -1263693.6479817806, "stress_GPa": [[1.8215, -0.0, -0.0], [-0.0, 0.8446, -0.0224], [-0.0, -0.0224, 0.1522]], "total_site_moment_bohr_magnetons": 0.0, "start_made_by": "relaxation in the learned potential PET-OMat", "start_angstrom": {"symbols": ["Au", "Au", "Au", "Au", "Au", "Au", "Au", "Au", "Au", "Au", "Au", "Au", "Au", "Au", "Au", "Au", "Au", "Au", "Au", "Au", "Au", "Au", "Au", "Au", "Au", "Au", "Au", "Au", "Au", "Au", "Au", "Au", "Au", "Au", "Au", "Au", "Au", "Au", "Au", "Au", "Au", "Au", "Au", "Au", "Au", "Au", "Au", "Au", "Au", "Au", "Au", "Au", "Au", "Au", "Au", "Au", "Au", "Au", "Au", "Au", "Au", "Au", "Au", "Au", "Au", "Au", "Au", "Au", "Au", "Au", "Au", "Au", "Au", "Au", "Au", "Au", "Au", "Au", "Au", "Au", "Au", "Au", "Au", "Au", "Au", "Au", "Au", "Au", "Au", "Au", "Au", "Au", "Au", "Au", "Au", "Au"], "cell": [[8.748961, -0.0, -0.0], [-0.0, 8.748961, -0.0], [-0.0, 0.874896, 22.723757]], "positions": [[0.733412, 8.960013, 17.651786], [2.191572, 2.654693, 18.190773], [0.733412, 5.008933, 18.8799], [2.191572, 7.443583, 19.701152], [0.733412, 1.157521, 20.371398], [2.191572, 3.588873, 20.951993], [0.733412, 5.997183, 21.730097], [2.191572, 8.419217, 22.417087], [0.733412, 1.274692, 0.333305], [2.191572, 3.696726, 1.020296], [0.733412, 6.105035, 1.798399], [2.191572, 8.536388, 2.378995], [0.733412, 2.250326, 3.049241], [2.191572, 4.684976, 3.870492], [0.733412, 7.039216, 4.559619], [2.191572, 0.733896, 5.098607], [2.191572, 6.579051, 16.989356], [0.733412, 2.227644, 15.759791], [2.191572, 4.598527, 15.063931], [0.733412, 7.06246, 14.569688], [2.191572, 0.665099, 13.858661], [0.733412, 3.07793, 13.030464], [2.191572, 5.591557, 12.386317], [0.733412, 8.031318, 11.790418], [2.191572, 1.662591, 10.959975], [0.733412, 4.102352, 10.364076], [2.191572, 6.615979, 9.719929], [0.733412, 9.02881, 8.891731], [2.191572, 2.631449, 8.180705], [0.733412, 5.095382, 7.686462], [2.191572, 7.466265, 6.990602], [0.733412, 3.114858, 5.761037], [3.649732, 8.960013, 17.651786], [5.107893, 2.654693, 18.190773], [3.649732, 5.008933, 18.8799], [5.107893, 7.443583, 19.701152], [3.649732, 1.157521, 20.371398], [5.107893, 3.588873, 20.951993], [3.649732, 5.997183, 21.730097], [5.107893, 8.419217, 22.417087], [3.649732, 1.274692, 0.333305], [5.107893, 3.696726, 1.020296], [3.649732, 6.105035, 1.798399], [5.107893, 8.536388, 2.378995], [3.649732, 2.250326, 3.049241], [5.107893, 4.684976, 3.870492], [3.649732, 7.039216, 4.559619], [5.107893, 0.733896, 5.098607], [5.107893, 6.579051, 16.989356], [3.649732, 2.227644, 15.759791], [5.107893, 4.598527, 15.063931], [3.649732, 7.06246, 14.569688], [5.107893, 0.665099, 13.858661], [3.649732, 3.07793, 13.030464], [5.107893, 5.591557, 12.386317], [3.649732, 8.031318, 11.790418], [5.107893, 1.662591, 10.959975], [3.649732, 4.102352, 10.364076], [5.107893, 6.615979, 9.719929], [3.649732, 9.02881, 8.891731], [5.107893, 2.631449, 8.180705], [3.649732, 5.095382, 7.686462], [5.107893, 7.466265, 6.990602], [3.649732, 3.114858, 5.761037], [6.566053, 8.960013, 17.651786], [8.024213, 2.654693, 18.190773], [6.566053, 5.008933, 18.8799], [8.024213, 7.443583, 19.701152], [6.566053, 1.157521, 20.371398], [8.024213, 3.588873, 20.951993], [6.566053, 5.997183, 21.730097], [8.024213, 8.419217, 22.417087], [6.566053, 1.274692, 0.333305], [8.024213, 3.696726, 1.020296], [6.566053, 6.105035, 1.798399], [8.024213, 8.536388, 2.378995], [6.566053, 2.250326, 3.049241], [8.024213, 4.684976, 3.870492], [6.566053, 7.039216, 4.559619], [8.024213, 0.733896, 5.098607], [8.024213, 6.579051, 16.989356], [6.566053, 2.227644, 15.759791], [8.024213, 4.598527, 15.063931], [6.566053, 7.06246, 14.569688], [8.024213, 0.665099, 13.858661], [6.566053, 3.07793, 13.030464], [8.024213, 5.591557, 12.386317], [6.566053, 8.031318, 11.790418], [8.024213, 1.662591, 10.959975], [6.566053, 4.102352, 10.364076], [8.024213, 6.615979, 9.719929], [6.566053, 9.02881, 8.891731], [8.024213, 2.631449, 8.180705], [6.566053, 5.095382, 7.686462], [8.024213, 7.466265, 6.990602], [6.566053, 3.114858, 5.761037]]}, "relaxed_by_dft_angstrom": {"symbols": ["Au", "Au", "Au", "Au", "Au", "Au", "Au", "Au", "Au", "Au", "Au", "Au", "Au", "Au", "Au", "Au", "Au", "Au", "Au", "Au", "Au", "Au", "Au", "Au", "Au", "Au", "Au", "Au", "Au", "Au", "Au", "Au", "Au", "Au", "Au", "Au", "Au", "Au", "Au", "Au", "Au", "Au", "Au", "Au", "Au", "Au", "Au", "Au", "Au", "Au", "Au", "Au", "Au", "Au", "Au", "Au", "Au", "Au", "Au", "Au", "Au", "Au", "Au", "Au", "Au", "Au", "Au", "Au", "Au", "Au", "Au", "Au", "Au", "Au", "Au", "Au", "Au", "Au", "Au", "Au", "Au", "Au", "Au", "Au", "Au", "Au", "Au", "Au", "Au", "Au", "Au", "Au", "Au", "Au", "Au", "Au"], "cell": [[8.748961, 0.0, 0.0], [0.0, 8.748961, 0.0], [0.0, 0.874896, 22.723757]], "positions": [[0.733412, 8.955521, 17.629233], [2.191572, 2.656861, 18.177018], [0.733412, 5.007063, 18.882518], [2.191572, 7.455437, 19.694462], [0.733412, 1.166417, 20.348328], [2.191572, 3.591299, 20.96301], [0.733412, 6.002419, 21.722182], [2.191572, 8.431066, 22.413244], [0.733412, 1.262843, 0.337149], [2.191572, 3.69149, 1.02821], [0.733412, 6.10261, 1.787383], [2.191572, 8.527492, 2.402065], [0.733412, 2.238472, 3.055931], [2.191572, 4.686846, 3.867875], [0.733412, 7.037048, 4.573375], [2.191572, 0.738388, 5.12116], [2.191572, 6.568374, 16.993431], [0.733412, 2.22723, 15.748321], [2.191572, 4.59751, 15.075037], [0.733412, 7.068918, 14.577137], [2.191572, 0.666951, 13.856788], [0.733412, 3.088457, 13.025806], [2.191572, 5.590352, 12.39871], [0.733412, 8.030089, 11.785881], [2.191572, 1.66382, 10.964511], [0.733412, 4.103557, 10.351683], [2.191572, 6.605452, 9.724587], [0.733412, 9.026958, 8.893605], [2.191572, 2.624991, 8.173255], [0.733412, 5.096399, 7.675355], [2.191572, 7.466679, 7.002071], [0.733412, 3.125535, 5.756962], [3.649732, 8.955521, 17.629233], [5.107893, 2.656861, 18.177018], [3.649732, 5.007063, 18.882518], [5.107893, 7.455437, 19.694462], [3.649732, 1.166417, 20.348328], [5.107893, 3.591299, 20.96301], [3.649732, 6.002419, 21.722182], [5.107893, 8.431066, 22.413244], [3.649732, 1.262843, 0.337149], [5.107893, 3.69149, 1.02821], [3.649732, 6.10261, 1.787383], [5.107893, 8.527492, 2.402065], [3.649732, 2.238472, 3.055931], [5.107893, 4.686846, 3.867875], [3.649732, 7.037048, 4.573375], [5.107893, 0.738388, 5.12116], [5.107893, 6.568374, 16.993431], [3.649732, 2.22723, 15.748321], [5.107893, 4.59751, 15.075037], [3.649732, 7.068918, 14.577137], [5.107893, 0.666951, 13.856788], [3.649732, 3.088457, 13.025806], [5.107893, 5.590352, 12.39871], [3.649732, 8.030089, 11.785881], [5.107893, 1.66382, 10.964511], [3.649732, 4.103557, 10.351683], [5.107893, 6.605452, 9.724587], [3.649732, 9.026958, 8.893605], [5.107893, 2.624991, 8.173255], [3.649732, 5.096399, 7.675355], [5.107893, 7.466679, 7.002071], [3.649732, 3.125535, 5.756962], [6.566053, 8.955521, 17.629233], [8.024213, 2.656861, 18.177018], [6.566053, 5.007063, 18.882518], [8.024213, 7.455437, 19.694462], [6.566053, 1.166417, 20.348328], [8.024213, 3.591299, 20.96301], [6.566053, 6.002419, 21.722182], [8.024213, 8.431066, 22.413244], [6.566053, 1.262843, 0.337149], [8.024213, 3.69149, 1.02821], [6.566053, 6.10261, 1.787383], [8.024213, 8.527492, 2.402065], [6.566053, 2.238472, 3.055931], [8.024213, 4.686846, 3.867875], [6.566053, 7.037048, 4.573375], [8.024213, 0.738388, 5.12116], [8.024213, 6.568374, 16.993431], [6.566053, 2.22723, 15.748321], [8.024213, 4.59751, 15.075037], [6.566053, 7.068918, 14.577137], [8.024213, 0.666951, 13.856788], [6.566053, 3.088457, 13.025806], [8.024213, 5.590352, 12.39871], [6.566053, 8.030089, 11.785881], [8.024213, 1.66382, 10.964511], [6.566053, 4.103557, 10.351683], [8.024213, 6.605452, 9.724587], [6.566053, 9.026958, 8.893605], [8.024213, 2.624991, 8.173255], [6.566053, 5.096399, 7.675355], [8.024213, 7.466679, 7.002071], [6.566053, 3.125535, 5.756962]]}}, {"cell": "Σ9(221) tilt boundary with one Cd", "site": "in place of one Au, 0.1 Å from site 4, with like sites only 2.92 Å apart, 12 neighbours at 2.85–3.50 Å and the next at 3.99", "energy_from_the_grain_eV": -0.091, "k_mesh": [4, 4, 2], "energy_eV": -1258798.9945611171, "stress_GPa": [[1.7424, -0.0, -0.0], [-0.0, 0.6715, 0.0157], [-0.0, 0.0157, -0.0913]], "total_site_moment_bohr_magnetons": 0.0, "start_made_by": "relaxation in the learned potential PET-OMat", "start_angstrom": {"symbols": ["Au", "Au", "Au", "Au", "Au", "Au", "Au", "Au", "Au", "Au", "Au", "Au", "Au", "Au", "Au", "Au", "Au", "Au", "Au", "Au", "Au", "Au", "Au", "Au", "Au", "Au", "Au", "Au", "Cd", "Au", "Au", "Au", "Au", "Au", "Au", "Au", "Au", "Au", "Au", "Au", "Au", "Au", "Au", "Au", "Au", "Au", "Au", "Au", "Au", "Au", "Au", "Au", "Au", "Au", "Au", "Au", "Au", "Au", "Au", "Au", "Au", "Au", "Au", "Au", "Au", "Au", "Au", "Au", "Au", "Au", "Au", "Au", "Au", "Au", "Au", "Au", "Au", "Au", "Au", "Au", "Au", "Au", "Au", "Au", "Au", "Au", "Au", "Au", "Au", "Au", "Au", "Au", "Au", "Au", "Au", "Au"], "cell": [[8.748961, 0.0, 0.0], [0.0, 8.748961, 0.0], [0.0, 0.874896, 22.723757]], "positions": [[0.734709, 8.956288, 17.639641], [2.192516, 2.660654, 18.180012], [0.734604, 5.010092, 18.88753], [2.192516, 7.460191, 19.700098], [0.735082, 1.175906, 20.353194], [2.192516, 3.60108, 20.967846], [0.734449, 6.014812, 21.72499], [2.192516, 8.446159, 22.418271], [0.735038, 1.275705, 0.341196], [2.192516, 3.70987, 1.028513], [0.735497, 6.12832, 1.786822], [2.192516, 8.548312, 2.417357], [0.735034, 2.25767, 3.050645], [2.192516, 4.720196, 3.860402], [0.734736, 7.066262, 4.58468], [2.192516, 0.770556, 5.144742], [2.192516, 6.571478, 16.998961], [0.73341, 2.21962, 15.754442], [2.192516, 4.589626, 15.092206], [0.732935, 7.057679, 14.582733], [2.192516, 0.653415, 13.871381], [0.734213, 3.07891, 13.035734], [2.192516, 5.56653, 12.412852], [0.733411, 8.005367, 11.79982], [2.192516, 1.643868, 10.981121], [0.737411, 4.082299, 10.347965], [2.192516, 6.57081, 9.737668], [0.725506, 8.987337, 8.937109], [2.192516, 2.558318, 8.124907], [0.732083, 5.101954, 7.6769], [2.192516, 7.48082, 7.014226], [0.723788, 3.166636, 5.73232], [3.650323, 8.956288, 17.639641], [5.108809, 2.659718, 18.181302], [3.650429, 5.010092, 18.88753], [5.109248, 7.461073, 19.700177], [3.649951, 1.175906, 20.353194], [5.108819, 3.600466, 20.967113], [3.650584, 6.014812, 21.72499], [5.107426, 8.448498, 22.416058], [3.649994, 1.275705, 0.341196], [5.109021, 3.709863, 1.028119], [3.649536, 6.12832, 1.786822], [5.107978, 8.55127, 2.412916], [3.649999, 2.25767, 3.050645], [5.114259, 4.725916, 3.850854], [3.650297, 7.066262, 4.58468], [5.107876, 0.768163, 5.135154], [5.108148, 6.569923, 17.000316], [3.651622, 2.21962, 15.754442], [5.109459, 4.591066, 15.089841], [3.652097, 7.057679, 14.582733], [5.107894, 0.659429, 13.861575], [3.65082, 3.07891, 13.035734], [5.112536, 5.57418, 12.413369], [3.651621, 8.005367, 11.79982], [5.107986, 1.656545, 10.970758], [3.647621, 4.082299, 10.347965], [5.118644, 6.575913, 9.739294], [3.659527, 8.987337, 8.937109], [5.103701, 2.612492, 8.156864], [3.652949, 5.101954, 7.6769], [5.114743, 7.485444, 7.008442], [3.661245, 3.166636, 5.73232], [6.566997, 8.956574, 17.637886], [8.025184, 2.659718, 18.181302], [6.566997, 5.009632, 18.885473], [8.024745, 7.461073, 19.700177], [6.566997, 1.175519, 20.352328], [8.025174, 3.600466, 20.967113], [6.566997, 6.014013, 21.72277], [8.026567, 8.448498, 22.416058], [6.566997, 1.277751, 0.340958], [8.024973, 3.709863, 1.028119], [6.566997, 6.133463, 1.775353], [8.026015, 8.55127, 2.412916], [6.566997, 2.260678, 3.056225], [8.019735, 4.725916, 3.850854], [6.566997, 7.07374, 4.57389], [8.026118, 0.768163, 5.135154], [8.025846, 6.569923, 17.000316], [6.566997, 2.220518, 15.75341], [8.024534, 4.591066, 15.089841], [6.566997, 7.067242, 14.589025], [8.0261, 0.659429, 13.861575], [6.566997, 3.08081, 13.033302], [8.021458, 5.57418, 12.413369], [6.566997, 8.021565, 11.794143], [8.026007, 1.656545, 10.970758], [6.566997, 4.081868, 10.352282], [8.015349, 6.575913, 9.739294], [6.566997, 9.021662, 8.908565], [8.030292, 2.612492, 8.156864], [6.566997, 5.103219, 7.680544], [8.01925, 7.485444, 7.008442], [6.566997, 3.161918, 5.745168]]}, "relaxed_by_dft_angstrom": {"symbols": ["Au", "Au", "Au", "Au", "Au", "Au", "Au", "Au", "Au", "Au", "Au", "Au", "Au", "Au", "Au", "Au", "Au", "Au", "Au", "Au", "Au", "Au", "Au", "Au", "Au", "Au", "Au", "Au", "Cd", "Au", "Au", "Au", "Au", "Au", "Au", "Au", "Au", "Au", "Au", "Au", "Au", "Au", "Au", "Au", "Au", "Au", "Au", "Au", "Au", "Au", "Au", "Au", "Au", "Au", "Au", "Au", "Au", "Au", "Au", "Au", "Au", "Au", "Au", "Au", "Au", "Au", "Au", "Au", "Au", "Au", "Au", "Au", "Au", "Au", "Au", "Au", "Au", "Au", "Au", "Au", "Au", "Au", "Au", "Au", "Au", "Au", "Au", "Au", "Au", "Au", "Au", "Au", "Au", "Au", "Au", "Au"], "cell": [[8.748961, 0.0, 0.0], [0.0, 8.748961, 0.0], [0.0, 0.874896, 22.723757]], "positions": [[0.733767, 8.95752, 17.642443], [2.192516, 2.661102, 18.1836], [0.734808, 5.010811, 18.88809], [2.192516, 7.46103, 19.701156], [0.734938, 1.176138, 20.355402], [2.192516, 3.602986, 20.966681], [0.734105, 6.014491, 21.725073], [2.192516, 8.444855, 22.414999], [0.735087, 1.283036, 0.337467], [2.192516, 3.714302, 1.028872], [0.73442, 6.127725, 1.785506], [2.192516, 8.54927, 2.401233], [0.734422, 2.259398, 3.050601], [2.192516, 4.713118, 3.860605], [0.735134, 7.060846, 4.575432], [2.192516, 0.762298, 5.125093], [2.192516, 6.572862, 17.001888], [0.733287, 2.223136, 15.758553], [2.192516, 4.592971, 15.090174], [0.73177, 7.060699, 14.588318], [2.192516, 0.655559, 13.877326], [0.735385, 3.079653, 13.037382], [2.192516, 5.574523, 12.41423], [0.735753, 8.011764, 11.803482], [2.192516, 1.650048, 10.972536], [0.738888, 4.085621, 10.355897], [2.192516, 6.582017, 9.736291], [0.727382, 8.995659, 8.924266], [2.192516, 2.558244, 8.123832], [0.73715, 5.093466, 7.687495], [2.192516, 7.476517, 7.005107], [0.724366, 3.154502, 5.740962], [3.651265, 8.95752, 17.642443], [5.10901, 2.660264, 18.184416], [3.650225, 5.010811, 18.88809], [5.109494, 7.461184, 19.701844], [3.650095, 1.176138, 20.355402], [5.108528, 3.602499, 20.96675], [3.650928, 6.014491, 21.725073], [5.107738, 8.448222, 22.413489], [3.649945, 1.283036, 0.337467], [5.1091, 3.712989, 1.02867], [3.650613, 6.127725, 1.785506], [5.107822, 8.552043, 2.401416], [3.650611, 2.259398, 3.050601], [5.113934, 4.719428, 3.85206], [3.649898, 7.060846, 4.575432], [5.108436, 0.756706, 5.124968], [5.10821, 6.569829, 17.00375], [3.651746, 2.223136, 15.758553], [5.109652, 4.593527, 15.088688], [3.653263, 7.060699, 14.588318], [5.107238, 0.662543, 13.863642], [3.649648, 3.079653, 13.037382], [5.112608, 5.582137, 12.414756], [3.649279, 8.011764, 11.803482], [5.10718, 1.655944, 10.971314], [3.646145, 4.085621, 10.355897], [5.116643, 6.581236, 9.738325], [3.657651, 8.995659, 8.924266], [5.102626, 2.606719, 8.160716], [3.647882, 5.093466, 7.687495], [5.113573, 7.472899, 7.004346], [3.660667, 3.154502, 5.740962], [6.566997, 8.956723, 17.640419], [8.024984, 2.660264, 18.184416], [6.566997, 5.010344, 18.888881], [8.024499, 7.461184, 19.701844], [6.566997, 1.177009, 20.354924], [8.025466, 3.602499, 20.96675], [6.566997, 6.014059, 21.724661], [8.026255, 8.448222, 22.413489], [6.566997, 1.283492, 0.339112], [8.024893, 3.712989, 1.02867], [6.566997, 6.133265, 1.776024], [8.026171, 8.552043, 2.401416], [6.566997, 2.259433, 3.055272], [8.020059, 4.719428, 3.85206], [6.566997, 7.06616, 4.568827], [8.025557, 0.756706, 5.124968], [8.025784, 6.569829, 17.00375], [6.566997, 2.221705, 15.75683], [8.024341, 4.593527, 15.088688], [6.566997, 7.071792, 14.593643], [8.026755, 0.662543, 13.863642], [6.566997, 3.081747, 13.036755], [8.021386, 5.582137, 12.414756], [6.566997, 8.023321, 11.797501], [8.026813, 1.655944, 10.971314], [6.566997, 4.084228, 10.361353], [8.017351, 6.581236, 9.738325], [6.566997, 9.017628, 8.906262], [8.031368, 2.606719, 8.160716], [6.566997, 5.092541, 7.686698], [8.02042, 7.472899, 7.004346], [6.566997, 3.151268, 5.745811]]}}, {"cell": "Σ9(221) tilt boundary with one Cd", "site": "in place of one Au, 0.2 Å from site 3, with like sites only 2.92 Å apart, 11 neighbours at 2.76–3.35 Å and the next at 3.92", "energy_from_the_grain_eV": -0.081, "k_mesh": [4, 4, 2], "energy_eV": -1258798.9854054395, "stress_GPa": [[1.734, -0.0, -0.0], [-0.0, 0.6645, 0.0241], [-0.0, 0.0241, -0.0481]], "total_site_moment_bohr_magnetons": 0.0, "start_made_by": "relaxation in the learned potential PET-OMat", "start_angstrom": {"symbols": ["Au", "Au", "Au", "Au", "Au", "Au", "Au", "Au", "Au", "Au", "Au", "Au", "Au", "Au", "Au", "Au", "Au", "Au", "Au", "Au", "Au", "Au", "Au", "Au", "Au", "Au", "Au", "Au", "Au", "Au", "Au", "Au", "Au", "Au", "Au", "Au", "Au", "Au", "Au", "Au", "Au", "Au", "Au", "Au", "Au", "Au", "Au", "Au", "Au", "Au", "Au", "Au", "Au", "Au", "Au", "Au", "Au", "Au", "Au", "Au", "Au", "Au", "Au", "Au", "Au", "Au", "Au", "Au", "Au", "Au", "Au", "Au", "Au", "Au", "Au", "Au", "Au", "Au", "Au", "Cd", "Au", "Au", "Au", "Au", "Au", "Au", "Au", "Au", "Au", "Au", "Au", "Au", "Au", "Au", "Au", "Au"], "cell": [[8.748961, 0.0, 0.0], [0.0, 8.748961, 0.0], [0.0, 0.874896, 22.723757]], "positions": [[0.733857, 8.953207, 17.638871], [2.192281, 2.657304, 18.180522], [0.733942, 5.007633, 18.885419], [2.190542, 7.460902, 19.695284], [0.733588, 1.176329, 20.354613], [2.191846, 3.598323, 20.967826], [0.732294, 6.013731, 21.722386], [2.190526, 8.450713, 22.4146], [0.73012, 1.272453, 0.350927], [2.192933, 3.707281, 1.016555], [0.728369, 6.131122, 1.773919], [2.1895, 8.548804, 2.420489], [0.730636, 2.248891, 3.076087], [2.199764, 4.719499, 3.822203], [0.729315, 7.082124, 4.570962], [2.197943, 0.774236, 5.148512], [2.193093, 6.565994, 16.995457], [0.735096, 2.215547, 15.753428], [2.192282, 4.586768, 15.083215], [0.735696, 7.057349, 14.581205], [2.193909, 0.657656, 13.860424], [0.734152, 3.068933, 13.033088], [2.193795, 5.578355, 12.408118], [0.735133, 8.024926, 11.794137], [2.191587, 1.647481, 10.952837], [0.731714, 4.077751, 10.374497], [2.195047, 6.604749, 9.740578], [0.728177, 9.008484, 8.875522], [2.196985, 2.60051, 8.154848], [0.750928, 5.078027, 7.738614], [2.190689, 7.455309, 6.992502], [0.761748, 3.218649, 5.73677], [3.650677, 8.953907, 17.636227], [5.109072, 2.657304, 18.180522], [3.650677, 5.007695, 18.884994], [5.110811, 7.460902, 19.695284], [3.650677, 1.176215, 20.351511], [5.109508, 3.598323, 20.967826], [3.650677, 6.018173, 21.710633], [5.110827, 8.450713, 22.4146], [3.650677, 1.272795, 0.344992], [5.10842, 3.707281, 1.016555], [3.650677, 6.134765, 1.764867], [5.111853, 8.548804, 2.420489], [3.650677, 2.254588, 3.048299], [5.101589, 4.719499, 3.822203], [3.650677, 7.062904, 4.567839], [5.10341, 0.774236, 5.148512], [5.10826, 6.565994, 16.995457], [3.650677, 2.218898, 15.752175], [5.109071, 4.586768, 15.083215], [3.650677, 7.058365, 14.580539], [5.107444, 0.657656, 13.860424], [3.650677, 3.073929, 13.028011], [5.107558, 5.578355, 12.408118], [3.650677, 8.024099, 11.791603], [5.109766, 1.647481, 10.952837], [3.650677, 4.085963, 10.360256], [5.106306, 6.604749, 9.740578], [3.650677, 9.011949, 8.883107], [5.104368, 2.60051, 8.154848], [3.650677, 5.095144, 7.701351], [5.110665, 7.455309, 6.992502], [3.650677, 3.178778, 5.737113], [6.567496, 8.953207, 17.638871], [8.025157, 2.656916, 18.181118], [6.567411, 5.007633, 18.885419], [8.025157, 7.456328, 19.693689], [6.567765, 1.176329, 20.354613], [8.025157, 3.599311, 20.969858], [6.569059, 6.013731, 21.722386], [8.025157, 8.450012, 22.414461], [6.571233, 1.272453, 0.350927], [8.025157, 3.700651, 1.034064], [6.572984, 6.131122, 1.773919], [8.025157, 8.561943, 2.454582], [6.570717, 2.248891, 3.076087], [8.025157, 4.726905, 3.849976], [6.572038, 7.082124, 4.570962], [8.025157, 0.812387, 5.308817], [8.025157, 6.566377, 16.993494], [6.566257, 2.215547, 15.753428], [8.025157, 4.583763, 15.087502], [6.565657, 7.057349, 14.581205], [8.025157, 0.654328, 13.864272], [6.567201, 3.068933, 13.033088], [8.025157, 5.578819, 12.420223], [6.56622, 8.024926, 11.794137], [8.025157, 1.646207, 10.949209], [6.569639, 4.077751, 10.374497], [8.025157, 6.592296, 9.760423], [6.573177, 9.008484, 8.875522], [8.025157, 2.593998, 8.119091], [6.550425, 5.078027, 7.738614], [8.025157, 7.375195, 7.014505], [6.539605, 3.218649, 5.73677]]}, "relaxed_by_dft_angstrom": {"symbols": ["Au", "Au", "Au", "Au", "Au", "Au", "Au", "Au", "Au", "Au", "Au", "Au", "Au", "Au", "Au", "Au", "Au", "Au", "Au", "Au", "Au", "Au", "Au", "Au", "Au", "Au", "Au", "Au", "Au", "Au", "Au", "Au", "Au", "Au", "Au", "Au", "Au", "Au", "Au", "Au", "Au", "Au", "Au", "Au", "Au", "Au", "Au", "Au", "Au", "Au", "Au", "Au", "Au", "Au", "Au", "Au", "Au", "Au", "Au", "Au", "Au", "Au", "Au", "Au", "Au", "Au", "Au", "Au", "Au", "Au", "Au", "Au", "Au", "Au", "Au", "Au", "Au", "Au", "Au", "Cd", "Au", "Au", "Au", "Au", "Au", "Au", "Au", "Au", "Au", "Au", "Au", "Au", "Au", "Au", "Au", "Au"], "cell": [[8.748961, 0.0, 0.0], [0.0, 8.748961, 0.0], [0.0, 0.874896, 22.723757]], "positions": [[0.734315, 8.954515, 17.640125], [2.191952, 2.656645, 18.183722], [0.734286, 5.008015, 18.884959], [2.19061, 7.458465, 19.695818], [0.73356, 1.173877, 20.356254], [2.192245, 3.600249, 20.964517], [0.731941, 6.012382, 21.723891], [2.190785, 8.447945, 22.410192], [0.730903, 1.283091, 0.343058], [2.191964, 3.71403, 1.02065], [0.728375, 6.132041, 1.777796], [2.189596, 8.55286, 2.40024], [0.728883, 2.249166, 3.07383], [2.198031, 4.717257, 3.833689], [0.728105, 7.084792, 4.563541], [2.193179, 0.763454, 5.131227], [2.192655, 6.566784, 16.99562], [0.735663, 2.219727, 15.756775], [2.192681, 4.589992, 15.078978], [0.73539, 7.059806, 14.582536], [2.193132, 0.658889, 13.86613], [0.734453, 3.071266, 13.03532], [2.193993, 5.5798, 12.404384], [0.73541, 8.023297, 11.798107], [2.191846, 1.648429, 10.960676], [0.732119, 4.079393, 10.374378], [2.19448, 6.602368, 9.735708], [0.728235, 9.005807, 8.889168], [2.198921, 2.60042, 8.165505], [0.745285, 5.076227, 7.7319], [2.189244, 7.457984, 6.990709], [0.760644, 3.194638, 5.744447], [3.650677, 8.954036, 17.637567], [5.109401, 2.656645, 18.183722], [3.650677, 5.007789, 18.882811], [5.110743, 7.458465, 19.695818], [3.650677, 1.173174, 20.352476], [5.109108, 3.600249, 20.964517], [3.650677, 6.015739, 21.714553], [5.110569, 8.447945, 22.410192], [3.650677, 1.282518, 0.336876], [5.109389, 3.71403, 1.02065], [3.650677, 6.135315, 1.769897], [5.111757, 8.55286, 2.40024], [3.650677, 2.258822, 3.045972], [5.103322, 4.717257, 3.833689], [3.650677, 7.060314, 4.563245], [5.108174, 0.763454, 5.131227], [5.108698, 6.566784, 16.99562], [3.650677, 2.222158, 15.756316], [5.108673, 4.589992, 15.078978], [3.650677, 7.059943, 14.58125], [5.108222, 0.658889, 13.86613], [3.650677, 3.073932, 13.029699], [5.10736, 5.5798, 12.404384], [3.650677, 8.023887, 11.795959], [5.109507, 1.648429, 10.960676], [3.650677, 4.087511, 10.359478], [5.106873, 6.602368, 9.735708], [3.650677, 9.006596, 8.893826], [5.102432, 2.60042, 8.165505], [3.650677, 5.094037, 7.695167], [5.11211, 7.457984, 6.990709], [3.650677, 3.160563, 5.742092], [6.567038, 8.954515, 17.640125], [8.025157, 2.656985, 18.183681], [6.567068, 5.008015, 18.884959], [8.025157, 7.455375, 19.694721], [6.567793, 1.173877, 20.356254], [8.025157, 3.601507, 20.96719], [6.569412, 6.012382, 21.723891], [8.025157, 8.447388, 22.411629], [6.570451, 1.283091, 0.343058], [8.025157, 3.707309, 1.037489], [6.572978, 6.132041, 1.777796], [8.025157, 8.565942, 2.435694], [6.572471, 2.249166, 3.07383], [8.025157, 4.723321, 3.860806], [6.573248, 7.084792, 4.563541], [8.025157, 0.805874, 5.290935], [8.025157, 6.568697, 16.995427], [6.565691, 2.219727, 15.756775], [8.025157, 4.586899, 15.087247], [6.565963, 7.059806, 14.582536], [8.025157, 0.657339, 13.868301], [6.5669, 3.071266, 13.03532], [8.025157, 5.57952, 12.419336], [6.565943, 8.023297, 11.798107], [8.025157, 1.648805, 10.957813], [6.569235, 4.079393, 10.374378], [8.025157, 6.591153, 9.755362], [6.573118, 9.005807, 8.889168], [8.025157, 2.590506, 8.130313], [6.556068, 5.076227, 7.7319], [8.025157, 7.391509, 7.006803], [6.540709, 3.194638, 5.744447]]}}, {"cell": "Σ9(221) tilt boundary with one Cd", "site": "in place of one Au, 0.0 Å from site 10, with like sites only 2.92 Å apart, 12 neighbours at 2.84–3.00 Å and the next at 4.05", "energy_from_the_grain_eV": -0.073, "k_mesh": [4, 4, 2], "energy_eV": -1258798.9767763296, "stress_GPa": [[1.7356, -0.0, -0.0], [-0.0, 0.6843, 0.0235], [-0.0, 0.0235, -0.0776]], "total_site_moment_bohr_magnetons": 0.0, "start_made_by": "relaxation in the learned potential PET-OMat", "start_angstrom": {"symbols": ["Au", "Au", "Au", "Au", "Au", "Au", "Au", "Au", "Au", "Au", "Au", "Au", "Au", "Au", "Au", "Au", "Au", "Au", "Au", "Au", "Au", "Au", "Au", "Au", "Au", "Au", "Au", "Au", "Au", "Au", "Au", "Au", "Au", "Au", "Au", "Au", "Au", "Au", "Au", "Au", "Au", "Au", "Au", "Au", "Au", "Au", "Au", "Au", "Au", "Au", "Au", "Au", "Au", "Au", "Au", "Au", "Au", "Au", "Au", "Au", "Au", "Au", "Au", "Au", "Au", "Au", "Au", "Au", "Au", "Au", "Au", "Au", "Au", "Au", "Au", "Au", "Au", "Au", "Au", "Au", "Au", "Au", "Au", "Au", "Au", "Au", "Cd", "Au", "Au", "Au", "Au", "Au", "Au", "Au", "Au", "Au"], "cell": [[8.748961, 0.0, 0.0], [0.0, 8.748961, 0.0], [0.0, 0.874896, 22.723757]], "positions": [[0.738099, 8.941246, 17.639816], [2.192715, 2.644862, 18.184583], [0.734593, 4.99468, 18.891455], [2.192116, 7.448132, 19.702424], [0.73419, 1.163029, 20.354049], [2.19212, 3.584276, 20.972623], [0.734772, 5.999992, 21.727471], [2.192416, 8.433438, 22.418235], [0.734078, 1.265071, 0.343658], [2.193204, 3.696316, 1.031818], [0.734544, 6.112352, 1.785426], [2.192781, 8.539671, 2.409331], [0.735758, 2.252639, 3.059065], [2.192652, 4.707092, 3.864243], [0.73627, 7.059407, 4.568338], [2.193153, 0.76004, 5.130929], [2.198323, 6.54787, 17.008052], [0.738495, 2.203456, 15.757167], [2.187069, 4.585414, 15.078583], [0.736713, 7.073559, 14.60405], [2.200035, 0.656816, 13.864461], [0.737382, 3.074149, 13.032295], [2.193232, 5.598203, 12.407566], [0.734618, 8.045422, 11.78762], [2.196839, 1.680792, 10.954372], [0.733454, 4.120437, 10.356963], [2.190957, 6.619547, 9.728908], [0.732509, 9.04254, 8.887023], [2.194278, 2.629908, 8.159858], [0.733194, 5.112114, 7.678053], [2.192187, 7.476222, 7.001403], [0.733638, 3.152749, 5.753188], [3.650677, 8.943099, 17.631924], [5.108638, 2.644862, 18.184583], [3.650677, 4.992062, 18.899387], [5.109237, 7.448132, 19.702424], [3.650677, 1.158706, 20.352372], [5.109233, 3.584276, 20.972623], [3.650677, 6.001161, 21.727378], [5.108937, 8.433438, 22.418235], [3.650677, 1.263491, 0.343092], [5.108149, 3.696316, 1.031818], [3.650677, 6.113481, 1.786641], [5.108572, 8.539671, 2.409331], [3.650677, 2.251039, 3.059993], [5.108701, 4.707092, 3.864243], [3.650677, 7.057759, 4.573008], [5.1082, 0.76004, 5.130929], [5.10303, 6.54787, 17.008052], [3.650677, 2.22078, 15.755269], [5.114284, 4.585414, 15.078583], [3.650677, 7.051158, 14.585194], [5.101318, 0.656816, 13.864461], [3.650677, 3.083292, 13.027713], [5.108121, 5.598203, 12.407566], [3.650677, 8.044704, 11.785795], [5.104514, 1.680792, 10.954372], [3.650677, 4.118412, 10.354555], [5.110396, 6.619547, 9.728908], [3.650677, 9.035233, 8.892054], [5.107075, 2.629908, 8.159858], [3.650677, 5.107744, 7.685536], [5.109166, 7.476222, 7.001403], [3.650677, 3.154235, 5.75125], [6.563254, 8.941246, 17.639816], [8.025157, 2.645772, 18.179958], [6.56676, 4.99468, 18.891455], [8.025157, 7.450536, 19.707147], [6.567163, 1.163029, 20.354049], [8.025157, 3.586821, 20.96917], [6.566581, 5.999992, 21.727471], [8.025157, 8.433672, 22.4185], [6.567275, 1.265071, 0.343658], [8.025157, 3.695878, 1.032209], [6.566809, 6.112352, 1.785426], [8.025157, 8.538502, 2.407414], [6.565595, 2.252639, 3.059065], [8.025157, 4.707718, 3.864974], [6.565083, 7.059407, 4.568338], [8.025157, 0.764067, 5.120579], [8.025157, 6.563721, 17.015214], [6.562858, 2.203456, 15.757167], [8.025157, 4.576902, 15.122116], [6.56464, 7.073559, 14.60405], [8.025157, 0.658574, 13.86451], [6.563971, 3.074149, 13.032295], [8.025157, 5.591603, 12.449208], [6.566736, 8.045422, 11.78762], [8.025157, 1.678065, 10.956927], [6.567899, 4.120437, 10.356963], [8.025157, 6.624243, 9.725698], [6.568844, 9.04254, 8.887023], [8.025157, 2.642765, 8.168465], [6.568159, 5.112114, 7.678053], [8.025157, 7.483616, 6.988312], [6.567715, 3.152749, 5.753188]]}, "relaxed_by_dft_angstrom": {"symbols": ["Au", "Au", "Au", "Au", "Au", "Au", "Au", "Au", "Au", "Au", "Au", "Au", "Au", "Au", "Au", "Au", "Au", "Au", "Au", "Au", "Au", "Au", "Au", "Au", "Au", "Au", "Au", "Au", "Au", "Au", "Au", "Au", "Au", "Au", "Au", "Au", "Au", "Au", "Au", "Au", "Au", "Au", "Au", "Au", "Au", "Au", "Au", "Au", "Au", "Au", "Au", "Au", "Au", "Au", "Au", "Au", "Au", "Au", "Au", "Au", "Au", "Au", "Au", "Au", "Au", "Au", "Au", "Au", "Au", "Au", "Au", "Au", "Au", "Au", "Au", "Au", "Au", "Au", "Au", "Au", "Au", "Au", "Au", "Au", "Au", "Au", "Cd", "Au", "Au", "Au", "Au", "Au", "Au", "Au", "Au", "Au"], "cell": [[8.748961, 0.0, 0.0], [0.0, 8.748961, 0.0], [0.0, 0.874896, 22.723757]], "positions": [[0.737593, 8.944056, 17.639364], [2.193264, 2.645197, 18.186995], [0.734306, 4.994769, 18.894067], [2.192833, 7.44856, 19.70412], [0.73451, 1.160053, 20.358361], [2.191052, 3.585187, 20.972699], [0.734233, 5.999424, 21.729096], [2.192487, 8.431463, 22.418416], [0.733865, 1.26909, 0.342737], [2.192833, 3.699879, 1.032885], [0.734508, 6.112884, 1.789104], [2.19279, 8.540377, 2.40256], [0.735557, 2.252771, 3.058102], [2.192431, 4.704865, 3.866032], [0.735775, 7.056762, 4.567722], [2.192942, 0.755231, 5.125187], [2.198613, 6.549272, 17.011299], [0.736539, 2.214894, 15.759144], [2.188366, 4.592743, 15.073357], [0.734933, 7.079521, 14.606997], [2.19837, 0.659825, 13.86626], [0.736578, 3.08172, 13.031152], [2.191695, 5.599028, 12.402516], [0.734651, 8.040212, 11.792478], [2.194637, 1.679722, 10.952261], [0.73063, 4.118767, 10.361068], [2.190453, 6.618119, 9.727424], [0.731784, 9.039291, 8.885636], [2.195273, 2.624063, 8.156852], [0.73353, 5.106068, 7.684182], [2.192043, 7.473391, 6.998912], [0.733987, 3.146687, 5.753776], [3.650677, 8.945226, 17.632808], [5.108089, 2.645197, 18.186995], [3.650677, 4.992561, 18.901598], [5.10852, 7.44856, 19.70412], [3.650677, 1.160098, 20.355464], [5.110301, 3.585187, 20.972699], [3.650677, 5.999749, 21.728733], [5.108866, 8.431463, 22.418416], [3.650677, 1.26872, 0.340759], [5.108521, 3.699879, 1.032885], [3.650677, 6.113827, 1.788077], [5.108563, 8.540377, 2.40256], [3.650677, 2.250193, 3.05668], [5.108923, 4.704865, 3.866032], [3.650677, 7.056047, 4.570614], [5.108411, 0.755231, 5.125187], [5.10274, 6.549272, 17.011299], [3.650677, 2.226198, 15.757055], [5.112988, 4.592743, 15.073357], [3.650677, 7.057804, 14.589115], [5.102983, 0.659825, 13.86626], [3.650677, 3.08176, 13.026106], [5.109659, 5.599028, 12.402516], [3.650677, 8.044027, 11.788716], [5.106717, 1.679722, 10.952261], [3.650677, 4.115063, 10.350644], [5.1109, 6.618119, 9.727424], [3.650677, 9.030288, 8.893956], [5.10608, 2.624063, 8.156852], [3.650677, 5.10419, 7.681621], [5.10931, 7.473391, 6.998912], [3.650677, 3.14767, 5.748552], [6.56376, 8.944056, 17.639364], [8.025157, 2.643629, 18.187317], [6.567047, 4.994769, 18.894067], [8.025157, 7.449868, 19.706782], [6.566843, 1.160053, 20.358361], [8.025157, 3.586398, 20.971086], [6.56712, 5.999424, 21.729096], [8.025157, 8.43038, 22.419982], [6.567488, 1.26909, 0.342737], [8.025157, 3.699785, 1.034073], [6.566846, 6.112884, 1.789104], [8.025157, 8.540479, 2.402146], [6.565796, 2.252771, 3.058102], [8.025157, 4.705459, 3.868373], [6.565578, 7.056762, 4.567722], [8.025157, 0.758492, 5.117928], [8.025157, 6.560073, 17.015665], [6.564814, 2.214894, 15.759144], [8.025157, 4.588841, 15.099188], [6.56642, 7.079521, 14.606997], [8.025157, 0.666032, 13.863721], [6.564776, 3.08172, 13.031152], [8.025157, 5.600015, 12.441464], [6.566702, 8.040212, 11.792478], [8.025157, 1.672351, 10.95957], [6.570723, 4.118767, 10.361068], [8.025157, 6.622259, 9.729844], [6.569569, 9.039291, 8.885636], [8.025157, 2.638973, 8.168969], [6.567823, 5.106068, 7.684182], [8.025157, 7.477452, 6.989487], [6.567366, 3.146687, 5.753776]]}}, {"cell": "clean Σ11(113) tilt boundary", "k_mesh": [4, 4, 2], "energy_eV": -1263695.1050534805, "stress_GPa": [[1.6013, 0.0228, -0.0602], [0.0228, 1.009, -0.0839], [-0.0602, -0.0839, 0.1366]], "total_site_moment_bohr_magnetons": 0.0, "start_made_by": "relaxation in the learned potential PET-OMat", "start_angstrom": {"symbols": ["Au", "Au", "Au", "Au", "Au", "Au", "Au", "Au", "Au", "Au", "Au", "Au", "Au", "Au", "Au", "Au", "Au", "Au", "Au", "Au", "Au", "Au", "Au", "Au", "Au", "Au", "Au", "Au", "Au", "Au", "Au", "Au", "Au", "Au", "Au", "Au", "Au", "Au", "Au", "Au", "Au", "Au", "Au", "Au", "Au", "Au", "Au", "Au", "Au", "Au", "Au", "Au", "Au", "Au", "Au", "Au", "Au", "Au", "Au", "Au", "Au", "Au", "Au", "Au", "Au", "Au", "Au", "Au", "Au", "Au", "Au", "Au", "Au", "Au", "Au", "Au", "Au", "Au", "Au", "Au", "Au", "Au", "Au", "Au", "Au", "Au", "Au", "Au", "Au", "Au", "Au", "Au", "Au", "Au", "Au", "Au"], "cell": [[8.748961, 0.0, -0.0], [0.0, 9.672341, 0.0], [-1.45816, 0.322411, 20.203903]], "positions": [[1.474496, 0.889188, 15.903014], [1.472455, 3.501271, 17.052538], [0.012107, 1.27836, 18.371809], [0.009896, 3.880504, 19.562474], [2.925532, 1.340649, 0.649553], [2.923322, 3.942793, 1.840217], [1.462973, 1.719882, 3.159488], [1.460933, 4.331966, 4.309012], [0.013176, 3.117841, 14.535569], [1.46879, 0.89803, 13.159774], [1.469209, 3.515287, 12.022887], [0.009664, 1.307419, 10.686783], [2.925765, 3.913735, 9.525243], [1.46622, 1.705866, 8.18914], [1.466639, 4.323123, 7.052253], [2.922253, 2.103312, 5.676458], [2.932656, 5.725358, 15.903014], [2.930615, 8.337442, 17.052538], [1.470267, 6.114531, 18.371809], [1.468057, 8.716675, 19.562474], [4.383692, 6.17682, 0.649553], [4.381482, 8.778964, 1.840217], [2.921134, 6.556053, 3.159488], [2.919093, 9.168136, 4.309012], [1.471336, 7.954012, 14.535569], [2.92695, 5.734201, 13.159774], [2.927369, 8.351458, 12.022887], [1.467824, 6.143589, 10.686783], [4.383925, 8.749905, 9.525243], [2.92438, 6.542037, 8.18914], [2.924799, 9.159294, 7.052253], [4.380413, 6.939483, 5.676458], [4.390816, 0.889188, 15.903014], [4.388776, 3.501271, 17.052538], [2.928428, 1.27836, 18.371809], [2.926217, 3.880504, 19.562474], [5.841853, 1.340649, 0.649553], [5.839642, 3.942793, 1.840217], [4.379294, 1.719882, 3.159488], [4.377253, 4.331966, 4.309012], [2.929496, 3.117841, 14.535569], [4.38511, 0.89803, 13.159774], [4.385529, 3.515287, 12.022887], [2.925984, 1.307419, 10.686783], [5.842086, 3.913735, 9.525243], [4.382541, 1.705866, 8.18914], [4.382959, 4.323123, 7.052253], [5.838574, 2.103312, 5.676458], [5.848977, 5.725358, 15.903014], [5.846936, 8.337442, 17.052538], [4.386588, 6.114531, 18.371809], [4.384377, 8.716675, 19.562474], [7.300013, 6.17682, 0.649553], [7.297802, 8.778964, 1.840217], [5.837454, 6.556053, 3.159488], [5.835413, 9.168136, 4.309012], [4.387656, 7.954012, 14.535569], [5.84327, 5.734201, 13.159774], [5.843689, 8.351458, 12.022887], [4.384144, 6.143589, 10.686783], [7.300246, 8.749905, 9.525243], [5.840701, 6.542037, 8.18914], [5.84112, 9.159294, 7.052253], [7.296734, 6.939483, 5.676458], [7.307137, 0.889188, 15.903014], [7.305096, 3.501271, 17.052538], [5.844748, 1.27836, 18.371809], [5.842537, 3.880504, 19.562474], [0.009212, 1.340649, 0.649553], [0.007001, 3.942793, 1.840217], [7.295614, 1.719882, 3.159488], [7.293574, 4.331966, 4.309012], [5.845817, 3.117841, 14.535569], [7.301431, 0.89803, 13.159774], [7.30185, 3.515287, 12.022887], [5.842305, 1.307419, 10.686783], [0.009445, 3.913735, 9.525243], [7.298861, 1.705866, 8.18914], [7.29928, 4.323123, 7.052253], [0.005933, 2.103312, 5.676458], [0.016336, 5.725358, 15.903014], [0.014295, 8.337442, 17.052538], [7.302908, 6.114531, 18.371809], [7.300698, 8.716675, 19.562474], [1.467372, 6.17682, 0.649553], [1.465161, 8.778964, 1.840217], [0.004813, 6.556053, 3.159488], [0.002772, 9.168136, 4.309012], [7.303977, 7.954012, 14.535569], [0.010629, 5.734201, 13.159774], [0.011048, 8.351458, 12.022887], [7.300465, 6.143589, 10.686783], [1.467605, 8.749905, 9.525243], [0.00806, 6.542037, 8.18914], [0.008479, 9.159294, 7.052253], [1.464093, 6.939483, 5.676458]]}, "relaxed_by_dft_angstrom": {"symbols": ["Au", "Au", "Au", "Au", "Au", "Au", "Au", "Au", "Au", "Au", "Au", "Au", "Au", "Au", "Au", "Au", "Au", "Au", "Au", "Au", "Au", "Au", "Au", "Au", "Au", "Au", "Au", "Au", "Au", "Au", "Au", "Au", "Au", "Au", "Au", "Au", "Au", "Au", "Au", "Au", "Au", "Au", "Au", "Au", "Au", "Au", "Au", "Au", "Au", "Au", "Au", "Au", "Au", "Au", "Au", "Au", "Au", "Au", "Au", "Au", "Au", "Au", "Au", "Au", "Au", "Au", "Au", "Au", "Au", "Au", "Au", "Au", "Au", "Au", "Au", "Au", "Au", "Au", "Au", "Au", "Au", "Au", "Au", "Au", "Au", "Au", "Au", "Au", "Au", "Au", "Au", "Au", "Au", "Au", "Au", "Au"], "cell": [[8.748961, 0.0, 0.0], [0.0, 9.672341, 0.0], [-1.45816, 0.322411, 20.203903]], "positions": [[1.462733, 0.82337, 15.901835], [1.465332, 3.448402, 17.048125], [0.008065, 1.247848, 18.374719], [0.009498, 3.867455, 19.557189], [2.92593, 1.353698, 0.654838], [2.927363, 3.973306, 1.837307], [1.470097, 1.772751, 3.163901], [1.472696, 4.397784, 4.310191], [0.010022, 3.039723, 14.536268], [1.473554, 0.843399, 13.15572], [1.470501, 3.47619, 12.028495], [0.010741, 1.298794, 10.679949], [2.924688, 3.92236, 9.532078], [1.464928, 1.744964, 8.183531], [1.461875, 4.377754, 7.056307], [2.925407, 2.181431, 5.675758], [2.920893, 5.65954, 15.901835], [2.923492, 8.284573, 17.048125], [1.466226, 6.084018, 18.374719], [1.467659, 8.703626, 19.557189], [4.384091, 6.189869, 0.654838], [4.385524, 8.809476, 1.837307], [2.928257, 6.608922, 3.163901], [2.930856, 9.233954, 4.310191], [1.468182, 7.875893, 14.536268], [2.931714, 5.67957, 13.15572], [2.928662, 8.31236, 12.028495], [1.468901, 6.134964, 10.679949], [4.382848, 8.75853, 9.532078], [2.923088, 6.581134, 8.183531], [2.920035, 9.213925, 7.056307], [4.383567, 7.017601, 5.675758], [4.379053, 0.82337, 15.901835], [4.381652, 3.448402, 17.048125], [2.924386, 1.247848, 18.374719], [2.925819, 3.867455, 19.557189], [5.842251, 1.353698, 0.654838], [5.843684, 3.973306, 1.837307], [4.386417, 1.772751, 3.163901], [4.389017, 4.397784, 4.310191], [2.926343, 3.039723, 14.536268], [4.389874, 0.843399, 13.15572], [4.386822, 3.47619, 12.028495], [2.927061, 1.298794, 10.679949], [5.841008, 3.92236, 9.532078], [4.381248, 1.744964, 8.183531], [4.378195, 4.377754, 7.056307], [5.841727, 2.181431, 5.675758], [5.837213, 5.65954, 15.901835], [5.839812, 8.284573, 17.048125], [4.382546, 6.084018, 18.374719], [4.383979, 8.703626, 19.557189], [7.300411, 6.189869, 0.654838], [7.301844, 8.809476, 1.837307], [5.844578, 6.608922, 3.163901], [5.847177, 9.233954, 4.310191], [4.384503, 7.875893, 14.536268], [5.848035, 5.67957, 13.15572], [5.844982, 8.31236, 12.028495], [4.385221, 6.134964, 10.679949], [7.299168, 8.75853, 9.532078], [5.839408, 6.581134, 8.183531], [5.836355, 9.213925, 7.056307], [7.299887, 7.017601, 5.675758], [7.295373, 0.82337, 15.901835], [7.297973, 3.448402, 17.048125], [5.840706, 1.247848, 18.374719], [5.842139, 3.867455, 19.557189], [0.00961, 1.353698, 0.654838], [0.011043, 3.973306, 1.837307], [7.302738, 1.772751, 3.163901], [7.305337, 4.397784, 4.310191], [5.842663, 3.039723, 14.536268], [7.306195, 0.843399, 13.15572], [7.303142, 3.47619, 12.028495], [5.843382, 1.298794, 10.679949], [0.008368, 3.92236, 9.532078], [7.297568, 1.744964, 8.183531], [7.294516, 4.377754, 7.056307], [0.009086, 2.181431, 5.675758], [0.004572, 5.65954, 15.901835], [0.007172, 8.284573, 17.048125], [7.298866, 6.084018, 18.374719], [7.300299, 8.703626, 19.557189], [1.46777, 6.189869, 0.654838], [1.469203, 8.809476, 1.837307], [0.011937, 6.608922, 3.163901], [0.014536, 9.233954, 4.310191], [7.300823, 7.875893, 14.536268], [0.015394, 5.67957, 13.15572], [0.012341, 8.31236, 12.028495], [7.301542, 6.134964, 10.679949], [1.466528, 8.75853, 9.532078], [0.006767, 6.581134, 8.183531], [0.003715, 9.213925, 7.056307], [1.467247, 7.017601, 5.675758]]}}, {"cell": "Σ11(113) tilt boundary with one Cd", "site": "in place of one Au, 0.0 Å from site 3, with like sites only 2.92 Å apart, 12 neighbours at 2.92–3.00 Å and the next at 4.13", "energy_from_the_grain_eV": -0.108, "k_mesh": [4, 4, 2], "energy_eV": -1258800.4688971231, "stress_GPa": [[1.4913, 0.0226, -0.0544], [0.0226, 0.8088, -0.066], [-0.0544, -0.066, -0.0757]], "total_site_moment_bohr_magnetons": 0.0, "start_made_by": "relaxation in the learned potential PET-OMat", "start_angstrom": {"symbols": ["Au", "Au", "Au", "Au", "Au", "Au", "Au", "Au", "Au", "Au", "Au", "Au", "Au", "Au", "Au", "Au", "Au", "Au", "Au", "Au", "Au", "Au", "Au", "Au", "Au", "Au", "Au", "Au", "Au", "Au", "Au", "Cd", "Au", "Au", "Au", "Au", "Au", "Au", "Au", "Au", "Au", "Au", "Au", "Au", "Au", "Au", "Au", "Au", "Au", "Au", "Au", "Au", "Au", "Au", "Au", "Au", "Au", "Au", "Au", "Au", "Au", "Au", "Au", "Au", "Au", "Au", "Au", "Au", "Au", "Au", "Au", "Au", "Au", "Au", "Au", "Au", "Au", "Au", "Au", "Au", "Au", "Au", "Au", "Au", "Au", "Au", "Au", "Au", "Au", "Au", "Au", "Au", "Au", "Au", "Au", "Au"], "cell": [[8.748961, 0.0, 0.0], [0.0, 9.672341, 0.0], [-1.45816, 0.322411, 20.203903]], "positions": [[1.466781, 0.809789, 15.905573], [1.464342, 3.433628, 17.053139], [0.010675, 1.241007, 18.378334], [0.008334, 3.863273, 19.558244], [2.924105, 1.351873, 0.658004], [2.924583, 3.975656, 1.834857], [1.465339, 1.804992, 3.164798], [1.471909, 4.430925, 4.314944], [0.008962, 3.028412, 14.543742], [1.472181, 0.837083, 13.159766], [1.472548, 3.471595, 12.038446], [0.013948, 1.306978, 10.684418], [2.926255, 3.923176, 9.544003], [1.466408, 1.777682, 8.192429], [1.46319, 4.410892, 7.059493], [2.924659, 2.197915, 5.681478], [2.916874, 5.646459, 15.908014], [2.925918, 8.272304, 17.052681], [1.468163, 6.075234, 18.377779], [1.471187, 8.700472, 19.561491], [4.384159, 6.182422, 0.648757], [4.384416, 8.806442, 1.841381], [2.925895, 6.618682, 3.154343], [2.919871, 9.253707, 4.313343], [1.468724, 7.867096, 14.542891], [2.935855, 5.671008, 13.165358], [2.930814, 8.306363, 12.034926], [1.468999, 6.137044, 10.701568], [4.387557, 8.751876, 9.540595], [2.923495, 6.589712, 8.200807], [2.918734, 9.233956, 7.06654], [4.384521, 7.019599, 5.679437], [4.382283, 0.809265, 15.906151], [4.380043, 3.433985, 17.050467], [2.926395, 1.236992, 18.378235], [2.925907, 3.857201, 19.55838], [5.841721, 1.352001, 0.657891], [5.845693, 3.976348, 1.834548], [4.383491, 1.770873, 3.160207], [4.38756, 4.394891, 4.30548], [2.924929, 3.027118, 14.542335], [4.389261, 0.834118, 13.160137], [4.389557, 3.465922, 12.037246], [2.929982, 1.29518, 10.686274], [5.847312, 3.923592, 9.54364], [4.385633, 1.741381, 8.198304], [4.38061, 4.37429, 7.069572], [5.839932, 2.197681, 5.680937], [5.83204, 5.646246, 15.905257], [5.842037, 8.273678, 17.05208], [4.382467, 6.075844, 18.374502], [4.385619, 8.699811, 19.561745], [7.304222, 6.194471, 0.642372], [7.304416, 8.821265, 1.838432], [5.846653, 6.619617, 3.153104], [5.850374, 9.254912, 4.312408], [4.385613, 7.866249, 14.542039], [5.850589, 5.671526, 13.163045], [5.8457, 8.305741, 12.034521], [4.387539, 6.124421, 10.694014], [7.306918, 8.768271, 9.541715], [5.844164, 6.589777, 8.201352], [5.848657, 9.233073, 7.065799], [7.30438, 7.061988, 5.679872], [7.298573, 0.810546, 15.905663], [7.295749, 3.435144, 17.051932], [5.842979, 1.240101, 18.378493], [5.842017, 3.863502, 19.556253], [0.008526, 1.362754, 0.659576], [0.00949, 3.995164, 1.837635], [7.302605, 1.804875, 3.165298], [7.303094, 4.431311, 4.315198], [5.840991, 3.02803, 14.541476], [7.305127, 0.836481, 13.160389], [7.306128, 3.471843, 12.037876], [5.848029, 1.294977, 10.685834], [0.012054, 3.942901, 9.541092], [7.304856, 1.777847, 8.191075], [7.296099, 4.411586, 7.05941], [0.008599, 2.219256, 5.68008], [0.00304, 5.647123, 15.912763], [0.009663, 8.275441, 17.053265], [7.298529, 6.07829, 18.369311], [7.302549, 8.706244, 19.5582], [1.464931, 6.194413, 0.642787], [1.465546, 8.820743, 1.838713], [0.011889, 6.635327, 3.159727], [0.010158, 9.272014, 4.311618], [7.301249, 7.865721, 14.542055], [0.018265, 5.672165, 13.173095], [0.014655, 8.310128, 12.037934], [7.308628, 6.138774, 10.699934], [1.467785, 8.767285, 9.542723], [0.00983, 6.606924, 8.196424], [0.009611, 9.251939, 7.066364], [1.463945, 7.061781, 5.680212]]}, "relaxed_by_dft_angstrom": {"symbols": ["Au", "Au", "Au", "Au", "Au", "Au", "Au", "Au", "Au", "Au", "Au", "Au", "Au", "Au", "Au", "Au", "Au", "Au", "Au", "Au", "Au", "Au", "Au", "Au", "Au", "Au", "Au", "Au", "Au", "Au", "Au", "Cd", "Au", "Au", "Au", "Au", "Au", "Au", "Au", "Au", "Au", "Au", "Au", "Au", "Au", "Au", "Au", "Au", "Au", "Au", "Au", "Au", "Au", "Au", "Au", "Au", "Au", "Au", "Au", "Au", "Au", "Au", "Au", "Au", "Au", "Au", "Au", "Au", "Au", "Au", "Au", "Au", "Au", "Au", "Au", "Au", "Au", "Au", "Au", "Au", "Au", "Au", "Au", "Au", "Au", "Au", "Au", "Au", "Au", "Au", "Au", "Au", "Au", "Au", "Au", "Au"], "cell": [[8.748961, 0.0, 0.0], [0.0, 9.672341, 0.0], [-1.45816, 0.322411, 20.203903]], "positions": [[1.466781, 0.809789, 15.905573], [1.464342, 3.433628, 17.053139], [0.010675, 1.241007, 18.378334], [0.008334, 3.863273, 19.558244], [2.924105, 1.351873, 0.658004], [2.924583, 3.975656, 1.834857], [1.465339, 1.804992, 3.164798], [1.471909, 4.430925, 4.314944], [0.008962, 3.028412, 14.543742], [1.472181, 0.837083, 13.159766], [1.472548, 3.471595, 12.038446], [0.013948, 1.306978, 10.684418], [2.926255, 3.923176, 9.544003], [1.466408, 1.777682, 8.192429], [1.46319, 4.410892, 7.059493], [2.924659, 2.197915, 5.681478], [2.916874, 5.646459, 15.908014], [2.925918, 8.272304, 17.052681], [1.468163, 6.075234, 18.377779], [1.471187, 8.700472, 19.561491], [4.384159, 6.182422, 0.648757], [4.384416, 8.806442, 1.841381], [2.925895, 6.618682, 3.154343], [2.919871, 9.253707, 4.313343], [1.468724, 7.867096, 14.542891], [2.935855, 5.671008, 13.165358], [2.930814, 8.306363, 12.034926], [1.468999, 6.137044, 10.701568], [4.387557, 8.751876, 9.540595], [2.923495, 6.589712, 8.200807], [2.918734, 9.233956, 7.06654], [4.384521, 7.019599, 5.679437], [4.382283, 0.809265, 15.906151], [4.380043, 3.433985, 17.050467], [2.926395, 1.236992, 18.378235], [2.925907, 3.857201, 19.55838], [5.841721, 1.352001, 0.657891], [5.845693, 3.976348, 1.834548], [4.383491, 1.770873, 3.160207], [4.38756, 4.394891, 4.30548], [2.924929, 3.027118, 14.542335], [4.389261, 0.834118, 13.160137], [4.389557, 3.465922, 12.037246], [2.929982, 1.29518, 10.686274], [5.847312, 3.923592, 9.54364], [4.385633, 1.741381, 8.198304], [4.38061, 4.37429, 7.069572], [5.839932, 2.197681, 5.680937], [5.83204, 5.646246, 15.905257], [5.842037, 8.273678, 17.05208], [4.382467, 6.075844, 18.374502], [4.385619, 8.699811, 19.561745], [7.304222, 6.194471, 0.642372], [7.304416, 8.821265, 1.838432], [5.846653, 6.619617, 3.153104], [5.850374, 9.254912, 4.312408], [4.385613, 7.866249, 14.542039], [5.850589, 5.671526, 13.163045], [5.8457, 8.305741, 12.034521], [4.387539, 6.124421, 10.694014], [7.306918, 8.768271, 9.541715], [5.844164, 6.589777, 8.201352], [5.848657, 9.233073, 7.065799], [7.30438, 7.061988, 5.679872], [7.298573, 0.810546, 15.905663], [7.295749, 3.435144, 17.051932], [5.842979, 1.240101, 18.378493], [5.842017, 3.863502, 19.556253], [0.008526, 1.362754, 0.659576], [0.00949, 3.995164, 1.837635], [7.302605, 1.804875, 3.165298], [7.303094, 4.431311, 4.315198], [5.840991, 3.02803, 14.541476], [7.305127, 0.836481, 13.160389], [7.306128, 3.471843, 12.037876], [5.848029, 1.294977, 10.685834], [0.012054, 3.942901, 9.541092], [7.304856, 1.777847, 8.191075], [7.296099, 4.411586, 7.05941], [0.008599, 2.219256, 5.68008], [0.00304, 5.647123, 15.912763], [0.009663, 8.275441, 17.053265], [7.298529, 6.07829, 18.369311], [7.302549, 8.706244, 19.5582], [1.464931, 6.194413, 0.642787], [1.465546, 8.820743, 1.838713], [0.011889, 6.635327, 3.159727], [0.010158, 9.272014, 4.311618], [7.301249, 7.865721, 14.542055], [0.018265, 5.672165, 13.173095], [0.014655, 8.310128, 12.037934], [7.308628, 6.138774, 10.699934], [1.467785, 8.767285, 9.542723], [0.00983, 6.606924, 8.196424], [0.009611, 9.251939, 7.066364], [1.463945, 7.061781, 5.680212]]}}, {"cell": "Σ11(113) tilt boundary with one Cd", "site": "in place of one Au, 0.0 Å from site 1, with like sites only 2.75 Å apart, 11 neighbours at 2.74–2.98 Å and the next at 3.98", "energy_from_the_grain_eV": -0.047, "k_mesh": [4, 4, 2], "energy_eV": -1258800.4085916686, "stress_GPa": [[1.5198, 0.0235, -0.0543], [0.0235, 0.8159, -0.0807], [-0.0543, -0.0807, -0.0583]], "total_site_moment_bohr_magnetons": 0.0, "start_made_by": "relaxation in the learned potential PET-OMat", "start_angstrom": {"symbols": ["Au", "Au", "Au", "Au", "Au", "Au", "Au", "Au", "Au", "Au", "Au", "Au", "Au", "Au", "Au", "Au", "Au", "Au", "Au", "Au", "Au", "Au", "Au", "Au", "Au", "Au", "Au", "Au", "Au", "Au", "Au", "Au", "Au", "Au", "Au", "Au", "Au", "Au", "Au", "Au", "Au", "Au", "Au", "Au", "Au", "Au", "Cd", "Au", "Au", "Au", "Au", "Au", "Au", "Au", "Au", "Au", "Au", "Au", "Au", "Au", "Au", "Au", "Au", "Au", "Au", "Au", "Au", "Au", "Au", "Au", "Au", "Au", "Au", "Au", "Au", "Au", "Au", "Au", "Au", "Au", "Au", "Au", "Au", "Au", "Au", "Au", "Au", "Au", "Au", "Au", "Au", "Au", "Au", "Au", "Au", "Au"], "cell": [[8.748961, 0.0, 0.0], [0.0, 9.672341, 0.0], [-1.45816, 0.322411, 20.203903]], "positions": [[1.466809, 0.810955, 15.910069], [1.465666, 3.437969, 17.056393], [0.010168, 1.239409, 18.379892], [0.004684, 3.863618, 19.555993], [2.923088, 1.349282, 0.653261], [2.916656, 3.971937, 1.825397], [1.46486, 1.784678, 3.161072], [1.477257, 4.40854, 4.322184], [0.009778, 3.030719, 14.556833], [1.472861, 0.838017, 13.165795], [1.472114, 3.476901, 12.053409], [0.014809, 1.319928, 10.694687], [2.92555, 3.928473, 9.536859], [1.469872, 1.765677, 8.19126], [1.453627, 4.398555, 7.072462], [2.925049, 2.198055, 5.67512], [2.917085, 5.648615, 15.904278], [2.925825, 8.271563, 17.052485], [1.466856, 6.076349, 18.378252], [1.469648, 8.696539, 19.560688], [4.383321, 6.185461, 0.657317], [4.382612, 8.809065, 1.839351], [2.923442, 6.617408, 3.160287], [2.918571, 9.248436, 4.308528], [1.469266, 7.867969, 14.542332], [2.937479, 5.676281, 13.158131], [2.931734, 8.310423, 12.032675], [1.473059, 6.147133, 10.690606], [4.388486, 8.75898, 9.540413], [2.920276, 6.607577, 8.186924], [2.927459, 9.240885, 7.05996], [4.383403, 7.059939, 5.665441], [4.382197, 0.810428, 15.910522], [4.379815, 3.437654, 17.051321], [2.925907, 1.237833, 18.37886], [2.925843, 3.861748, 19.558097], [5.840925, 1.349152, 0.653421], [5.852044, 3.97256, 1.825908], [4.382495, 1.775474, 3.153906], [4.387286, 4.408092, 4.278882], [2.926523, 3.030598, 14.544236], [4.389901, 0.835333, 13.16629], [4.389911, 3.468984, 12.035531], [2.932654, 1.302289, 10.694283], [5.849105, 3.928782, 9.536926], [4.387309, 1.758507, 8.197262], [4.382666, 4.410613, 7.037587], [5.841555, 2.196335, 5.674419], [5.833926, 5.648669, 15.904457], [5.84156, 8.271757, 17.053901], [4.382385, 6.076622, 18.376518], [4.385302, 8.696061, 19.561469], [7.301549, 6.190999, 0.657714], [7.301918, 8.812337, 1.84099], [5.847251, 6.618238, 3.160301], [5.846193, 9.249643, 4.30691], [4.385788, 7.86687, 14.540989], [5.849221, 5.676841, 13.157702], [5.845993, 8.309791, 12.032989], [4.388349, 6.128106, 10.679373], [7.308064, 8.78629, 9.542387], [5.848712, 6.607853, 8.187958], [5.845175, 9.240054, 7.058805], [7.300574, 7.033432, 5.68305], [7.297562, 0.810425, 15.911225], [7.293961, 3.437829, 17.052665], [5.84229, 1.238429, 18.380418], [5.844349, 3.863935, 19.554992], [0.00773, 1.355644, 0.656931], [0.009367, 3.981862, 1.845933], [7.301843, 1.784677, 3.160896], [7.297248, 4.408415, 4.322304], [5.839219, 3.031451, 14.543275], [7.305829, 0.837958, 13.167069], [7.307112, 3.477411, 12.053282], [5.847582, 1.301827, 10.693908], [0.012594, 3.941235, 9.558659], [7.304885, 1.766001, 8.190026], [7.309111, 4.399021, 7.072155], [0.009455, 2.196591, 5.67697], [0.000759, 5.649438, 15.90876], [0.009157, 8.273517, 17.053857], [7.298701, 6.079277, 18.378926], [7.301824, 8.700644, 19.561848], [1.465933, 6.191127, 0.657712], [1.465146, 8.812126, 1.841336], [0.010763, 6.614496, 3.174982], [0.007242, 9.247514, 4.315196], [7.300892, 7.867723, 14.542468], [0.018631, 5.681308, 13.164511], [0.014958, 8.316215, 12.035561], [7.305407, 6.14855, 10.689862], [1.468407, 8.785824, 9.543242], [0.010568, 6.611803, 8.201772], [0.012314, 9.236821, 7.061391], [1.465989, 7.033242, 5.682586]]}, "relaxed_by_dft_angstrom": {"symbols": ["Au", "Au", "Au", "Au", "Au", "Au", "Au", "Au", "Au", "Au", "Au", "Au", "Au", "Au", "Au", "Au", "Au", "Au", "Au", "Au", "Au", "Au", "Au", "Au", "Au", "Au", "Au", "Au", "Au", "Au", "Au", "Au", "Au", "Au", "Au", "Au", "Au", "Au", "Au", "Au", "Au", "Au", "Au", "Au", "Au", "Au", "Cd", "Au", "Au", "Au", "Au", "Au", "Au", "Au", "Au", "Au", "Au", "Au", "Au", "Au", "Au", "Au", "Au", "Au", "Au", "Au", "Au", "Au", "Au", "Au", "Au", "Au", "Au", "Au", "Au", "Au", "Au", "Au", "Au", "Au", "Au", "Au", "Au", "Au", "Au", "Au", "Au", "Au", "Au", "Au", "Au", "Au", "Au", "Au", "Au", "Au"], "cell": [[8.748961, 0.0, 0.0], [0.0, 9.672341, 0.0], [-1.45816, 0.322411, 20.203903]], "positions": [[1.465499, 0.808651, 15.90924], [1.466433, 3.435553, 17.05669], [0.007377, 1.237726, 18.378772], [0.004713, 3.863617, 19.558156], [2.923231, 1.351247, 0.654554], [2.919539, 3.97355, 1.831766], [1.466451, 1.784804, 3.161741], [1.478004, 4.410378, 4.32005], [0.012216, 3.030163, 14.551405], [1.475142, 0.840474, 13.164379], [1.473313, 3.478247, 12.04514], [0.013657, 1.318201, 10.69425], [2.927162, 3.938223, 9.527714], [1.468783, 1.76286, 8.190878], [1.459352, 4.395352, 7.067885], [2.92513, 2.191566, 5.678739], [2.921109, 5.645615, 15.906507], [2.924597, 8.269917, 17.054494], [1.464798, 6.075418, 18.377776], [1.466785, 8.697144, 19.563553], [4.383471, 6.185768, 0.656344], [4.384258, 8.811886, 1.84086], [2.926507, 6.619589, 3.16023], [2.92473, 9.247997, 4.310044], [1.470537, 7.867373, 14.541094], [2.935845, 5.678182, 13.159765], [2.930404, 8.314753, 12.03311], [1.471922, 6.147659, 10.689508], [4.386129, 8.768058, 9.541518], [2.924372, 6.601833, 8.187352], [2.927451, 9.232281, 7.061709], [4.385256, 7.040659, 5.670501], [4.380536, 0.809654, 15.908824], [4.381215, 3.435549, 17.056163], [2.923347, 1.237771, 18.378848], [2.924099, 3.86135, 19.562391], [5.841942, 1.351197, 0.654292], [5.848885, 3.973119, 1.832381], [4.384639, 1.778732, 3.15862], [4.386969, 4.409332, 4.294836], [2.929416, 3.034138, 14.543189], [4.391008, 0.84026, 13.163689], [4.389627, 3.476889, 12.030641], [2.930502, 1.312104, 10.69138], [5.844868, 3.936941, 9.528538], [4.384904, 1.763609, 8.19267], [4.383302, 4.405546, 7.037194], [5.845206, 2.191473, 5.679778], [5.837594, 5.646097, 15.906673], [5.839937, 8.271102, 17.05425], [4.381855, 6.075216, 18.378104], [4.38197, 8.697965, 19.563365], [7.300443, 6.191621, 0.657376], [7.302451, 8.814686, 1.841732], [5.845179, 6.619204, 3.160955], [5.846698, 9.248194, 4.310602], [4.386526, 7.868794, 14.540165], [5.849411, 5.678427, 13.159796], [5.84722, 8.31534, 12.032958], [4.387963, 6.139285, 10.685694], [7.304457, 8.783828, 9.544114], [5.844754, 6.602051, 8.188066], [5.841134, 9.232229, 7.061802], [7.302524, 7.033229, 5.681168], [7.296124, 0.808923, 15.909134], [7.296929, 3.434971, 17.053787], [5.839774, 1.238231, 18.378372], [5.843091, 3.86397, 19.559072], [0.008003, 1.356975, 0.654339], [0.010256, 3.982388, 1.845022], [7.302604, 1.784755, 3.16164], [7.298129, 4.410044, 4.320149], [5.842293, 3.033364, 14.543374], [7.307709, 0.840958, 13.164185], [7.30571, 3.478275, 12.045865], [5.844771, 1.311051, 10.691754], [0.011633, 3.938598, 9.551902], [7.30146, 1.762387, 8.192007], [7.305108, 4.395304, 7.068064], [0.010336, 2.193447, 5.677475], [0.004022, 5.646153, 15.907448], [0.008105, 8.271848, 17.053866], [7.298071, 6.077338, 18.377967], [7.298647, 8.6992, 19.562842], [1.465851, 6.192127, 0.657479], [1.465296, 8.815074, 1.841679], [0.011007, 6.617246, 3.17089], [0.011357, 9.249476, 4.315837], [7.302392, 7.867644, 14.541058], [0.01854, 5.678517, 13.161586], [0.014526, 8.316162, 12.035253], [7.303243, 6.14667, 10.690073], [1.468539, 8.784349, 9.54307], [0.010086, 6.605959, 8.200206], [0.009602, 9.231332, 7.064183], [1.468321, 7.033205, 5.680485]]}}, {"cell": "Σ11(113) tilt boundary with one Cd", "site": "in place of one Au, 0.0 Å from site 4, with like sites only 2.86 Å apart, 12 neighbours at 2.88–2.99 Å and the next at 4.02", "energy_from_the_grain_eV": -0.019, "k_mesh": [4, 4, 2], "energy_eV": -1258800.3798822837, "stress_GPa": [[1.5165, 0.0237, -0.0548], [0.0237, 0.7986, -0.0858], [-0.0548, -0.0858, -0.0652]], "total_site_moment_bohr_magnetons": 0.0, "start_made_by": "relaxation in the learned potential PET-OMat", "start_angstrom": {"symbols": ["Au", "Au", "Au", "Au", "Au", "Au", "Au", "Au", "Au", "Au", "Au", "Au", "Cd", "Au", "Au", "Au", "Au", "Au", "Au", "Au", "Au", "Au", "Au", "Au", "Au", "Au", "Au", "Au", "Au", "Au", "Au", "Au", "Au", "Au", "Au", "Au", "Au", "Au", "Au", "Au", "Au", "Au", "Au", "Au", "Au", "Au", "Au", "Au", "Au", "Au", "Au", "Au", "Au", "Au", "Au", "Au", "Au", "Au", "Au", "Au", "Au", "Au", "Au", "Au", "Au", "Au", "Au", "Au", "Au", "Au", "Au", "Au", "Au", "Au", "Au", "Au", "Au", "Au", "Au", "Au", "Au", "Au", "Au", "Au", "Au", "Au", "Au", "Au", "Au", "Au", "Au", "Au", "Au", "Au", "Au", "Au"], "cell": [[8.748961, 0.0, 0.0], [0.0, 9.672341, 0.0], [-1.45816, 0.322411, 20.203903]], "positions": [[1.465324, 0.812431, 15.913547], [1.464198, 3.440825, 17.057229], [0.009435, 1.243395, 18.383141], [0.008541, 3.868125, 19.562284], [2.923472, 1.357598, 0.658222], [2.92685, 3.982346, 1.830292], [1.466651, 1.784969, 3.164587], [1.473672, 4.413388, 4.296429], [0.005312, 3.033767, 14.558167], [1.473633, 0.836105, 13.169177], [1.46886, 3.470498, 12.042748], [0.014222, 1.306723, 10.687455], [2.928892, 3.930334, 9.528085], [1.466934, 1.754062, 8.182262], [1.452041, 4.397048, 7.045312], [2.925323, 2.211244, 5.67415], [2.916849, 5.650448, 15.904516], [2.925647, 8.274664, 17.053885], [1.46725, 6.080721, 18.378858], [1.469308, 8.703909, 19.561023], [4.384434, 6.195944, 0.656514], [4.38265, 8.818299, 1.840157], [2.927991, 6.626129, 3.160058], [2.922496, 9.251646, 4.312183], [1.468126, 7.866919, 14.54355], [2.935275, 5.66459, 13.159927], [2.930518, 8.302098, 12.041908], [1.469793, 6.147191, 10.687887], [4.388704, 8.769975, 9.53562], [2.92717, 6.599905, 8.176324], [2.929658, 9.239503, 7.053886], [4.384511, 7.036756, 5.672752], [4.382556, 0.812191, 15.913914], [4.378272, 3.440358, 17.056012], [2.925544, 1.242813, 18.38226], [2.925929, 3.867559, 19.560004], [5.839812, 1.357471, 0.66003], [5.844507, 3.981228, 1.837862], [4.381477, 1.785007, 3.164267], [4.385902, 4.413823, 4.297236], [2.92441, 3.025116, 14.548985], [4.388348, 0.83657, 13.169186], [4.393999, 3.471006, 12.042007], [2.93169, 1.295016, 10.691784], [5.844839, 3.931769, 9.537802], [4.392044, 1.754541, 8.182468], [4.3965, 4.397441, 7.045682], [5.84106, 2.186963, 5.674875], [5.833392, 5.649684, 15.909711], [5.841306, 8.274181, 17.056549], [4.381439, 6.081485, 18.378616], [4.385577, 8.703687, 19.562841], [7.299737, 6.195463, 0.658425], [7.299139, 8.816746, 1.842874], [5.845319, 6.621283, 3.165446], [5.839042, 9.245477, 4.312637], [4.386131, 7.86784, 14.54361], [5.851512, 5.682955, 13.165196], [5.851884, 8.325971, 12.040568], [4.392444, 6.148383, 10.687126], [7.305143, 8.768237, 9.538817], [5.845983, 6.591998, 8.190845], [5.850091, 9.2142, 7.056692], [7.301238, 7.015033, 5.677121], [7.298096, 0.810557, 15.913655], [7.295337, 3.439333, 17.065324], [5.842042, 1.242619, 18.38377], [5.839494, 3.868012, 19.562158], [0.006606, 1.358042, 0.660995], [0.007442, 3.981816, 1.837681], [7.298536, 1.782385, 3.167713], [7.303898, 4.40544, 4.312143], [5.843878, 3.034149, 14.557036], [7.305504, 0.857435, 13.16891], [7.305747, 3.485949, 12.041629], [5.849026, 1.307731, 10.687476], [0.014141, 3.930486, 9.53728], [7.304088, 1.749546, 8.18357], [7.297973, 4.383408, 7.059087], [0.00928, 2.187623, 5.675266], [3e-05, 5.650023, 15.910204], [0.009414, 8.274811, 17.055995], [7.298331, 6.081347, 18.380652], [7.301273, 8.704018, 19.563696], [1.467134, 6.19646, 0.656219], [1.466476, 8.818339, 1.840992], [0.010681, 6.621362, 3.165679], [0.005944, 9.245136, 4.313648], [7.301293, 7.872371, 14.545555], [0.018042, 5.68255, 13.166067], [0.009752, 8.325557, 12.040462], [7.306115, 6.146714, 10.692906], [1.473507, 8.768727, 9.535868], [0.009443, 6.591033, 8.190688], [0.008895, 9.213566, 7.057599], [1.468862, 7.036009, 5.672535]]}, "relaxed_by_dft_angstrom": {"symbols": ["Au", "Au", "Au", "Au", "Au", "Au", "Au", "Au", "Au", "Au", "Au", "Au", "Cd", "Au", "Au", "Au", "Au", "Au", "Au", "Au", "Au", "Au", "Au", "Au", "Au", "Au", "Au", "Au", "Au", "Au", "Au", "Au", "Au", "Au", "Au", "Au", "Au", "Au", "Au", "Au", "Au", "Au", "Au", "Au", "Au", "Au", "Au", "Au", "Au", "Au", "Au", "Au", "Au", "Au", "Au", "Au", "Au", "Au", "Au", "Au", "Au", "Au", "Au", "Au", "Au", "Au", "Au", "Au", "Au", "Au", "Au", "Au", "Au", "Au", "Au", "Au", "Au", "Au", "Au", "Au", "Au", "Au", "Au", "Au", "Au", "Au", "Au", "Au", "Au", "Au", "Au", "Au", "Au", "Au", "Au", "Au"], "cell": [[8.748961, 0.0, 0.0], [0.0, 9.672341, 0.0], [-1.45816, 0.322411, 20.203903]], "positions": [[1.465324, 0.812431, 15.913547], [1.464198, 3.440825, 17.057229], [0.009435, 1.243395, 18.383141], [0.008541, 3.868125, 19.562284], [2.923472, 1.357598, 0.658222], [2.92685, 3.982346, 1.830292], [1.466651, 1.784969, 3.164587], [1.473672, 4.413388, 4.296429], [0.005312, 3.033767, 14.558167], [1.473633, 0.836105, 13.169177], [1.46886, 3.470498, 12.042748], [0.014222, 1.306723, 10.687455], [2.928892, 3.930334, 9.528085], [1.466934, 1.754062, 8.182262], [1.452041, 4.397048, 7.045312], [2.925323, 2.211244, 5.67415], [2.916849, 5.650448, 15.904516], [2.925647, 8.274664, 17.053885], [1.46725, 6.080721, 18.378858], [1.469308, 8.703909, 19.561023], [4.384434, 6.195944, 0.656514], [4.38265, 8.818299, 1.840157], [2.927991, 6.626129, 3.160058], [2.922496, 9.251646, 4.312183], [1.468126, 7.866919, 14.54355], [2.935275, 5.66459, 13.159927], [2.930518, 8.302098, 12.041908], [1.469793, 6.147191, 10.687887], [4.388704, 8.769975, 9.53562], [2.92717, 6.599905, 8.176324], [2.929658, 9.239503, 7.053886], [4.384511, 7.036756, 5.672752], [4.382556, 0.812191, 15.913914], [4.378272, 3.440358, 17.056012], [2.925544, 1.242813, 18.38226], [2.925929, 3.867559, 19.560004], [5.839812, 1.357471, 0.66003], [5.844507, 3.981228, 1.837862], [4.381477, 1.785007, 3.164267], [4.385902, 4.413823, 4.297236], [2.92441, 3.025116, 14.548985], [4.388348, 0.83657, 13.169186], [4.393999, 3.471006, 12.042007], [2.93169, 1.295016, 10.691784], [5.844839, 3.931769, 9.537802], [4.392044, 1.754541, 8.182468], [4.3965, 4.397441, 7.045682], [5.84106, 2.186963, 5.674875], [5.833392, 5.649684, 15.909711], [5.841306, 8.274181, 17.056549], [4.381439, 6.081485, 18.378616], [4.385577, 8.703687, 19.562841], [7.299737, 6.195463, 0.658425], [7.299139, 8.816746, 1.842874], [5.845319, 6.621283, 3.165446], [5.839042, 9.245477, 4.312637], [4.386131, 7.86784, 14.54361], [5.851512, 5.682955, 13.165196], [5.851884, 8.325971, 12.040568], [4.392444, 6.148383, 10.687126], [7.305143, 8.768237, 9.538817], [5.845983, 6.591998, 8.190845], [5.850091, 9.2142, 7.056692], [7.301238, 7.015033, 5.677121], [7.298096, 0.810557, 15.913655], [7.295337, 3.439333, 17.065324], [5.842042, 1.242619, 18.38377], [5.839494, 3.868012, 19.562158], [0.006606, 1.358042, 0.660995], [0.007442, 3.981816, 1.837681], [7.298536, 1.782385, 3.167713], [7.303898, 4.40544, 4.312143], [5.843878, 3.034149, 14.557036], [7.305504, 0.857435, 13.16891], [7.305747, 3.485949, 12.041629], [5.849026, 1.307731, 10.687476], [0.014141, 3.930486, 9.53728], [7.304088, 1.749546, 8.18357], [7.297973, 4.383408, 7.059087], [0.00928, 2.187623, 5.675266], [3e-05, 5.650023, 15.910204], [0.009414, 8.274811, 17.055995], [7.298331, 6.081347, 18.380652], [7.301273, 8.704018, 19.563696], [1.467134, 6.19646, 0.656219], [1.466476, 8.818339, 1.840992], [0.010681, 6.621362, 3.165679], [0.005944, 9.245136, 4.313648], [7.301293, 7.872371, 14.545555], [0.018042, 5.68255, 13.166067], [0.009752, 8.325557, 12.040462], [7.306115, 6.146714, 10.692906], [1.473507, 8.768727, 9.535868], [0.009443, 6.591033, 8.190688], [0.008895, 9.213566, 7.057599], [1.468862, 7.036009, 5.672535]]}}, {"cell": "clean Σ5(100) twist boundary", "k_mesh": [4, 4, 2], "energy_eV": -1316346.947718376, "stress_GPa": [[1.8846, -0.038, -0.0541], [-0.038, 1.7833, 0.018], [-0.0541, 0.018, 0.1908]], "total_site_moment_bohr_magnetons": 0.0, "start_made_by": "relaxation in the learned potential PET-OMat", "start_angstrom": {"symbols": ["Au", "Au", "Au", "Au", "Au", "Au", "Au", "Au", "Au", "Au", "Au", "Au", "Au", "Au", "Au", "Au", "Au", "Au", "Au", "Au", "Au", "Au", "Au", "Au", "Au", "Au", "Au", "Au", "Au", "Au", "Au", "Au", "Au", "Au", "Au", "Au", "Au", "Au", "Au", "Au", "Au", "Au", "Au", "Au", "Au", "Au", "Au", "Au", "Au", "Au", "Au", "Au", "Au", "Au", "Au", "Au", "Au", "Au", "Au", "Au", "Au", "Au", "Au", "Au", "Au", "Au", "Au", "Au", "Au", "Au", "Au", "Au", "Au", "Au", "Au", "Au", "Au", "Au", "Au", "Au", "Au", "Au", "Au", "Au", "Au", "Au", "Au", "Au", "Au", "Au", "Au", "Au", "Au", "Au", "Au", "Au", "Au", "Au", "Au", "Au"], "cell": [[8.748961, -2.91632, 0.0], [2.91632, 8.748961, 0.0], [1.749792, -0.583264, 21.268301]], "positions": [[10.52832, 2.248546, 17.20622], [4.685574, 2.324675, 16.860195], [4.673985, 5.31329, 17.206249], [7.675675, 2.337467, 17.205697], [10.43812, -0.601266, 17.205359], [11.928068, 3.802462, 19.191777], [6.127068, 3.735578, 19.197805], [9.05504, 0.870618, 19.289798], [3.24663, 0.924336, 19.188972], [3.276237, 3.7679, 19.193999], [0.018773, 0.001207, 0.010574], [10.527249, -0.582976, 21.277035], [10.520151, 2.338549, 21.267928], [2.93247, 2.913242, 0.02152], [2.925372, 5.834768, 0.012413], [1.524553, 1.449329, 2.097671], [10.176384, 1.483891, 2.09545], [10.205991, 4.327455, 2.100476], [4.397581, 4.381173, 1.99965], [7.325553, 1.516214, 2.091643], [2.9243, 3.003246, 4.083229], [3.014501, 5.853057, 4.08409], [5.776946, 2.914324, 4.083752], [8.778636, -0.061499, 4.0832], [8.767047, 2.927117, 4.429254], [2.695462, 1.97962, 14.71824], [10.855504, 3.252784, 14.71735], [4.333188, 4.31359, 14.71738], [6.668658, 2.67314, 14.717902], [9.053063, 0.868845, 15.063404], [4.685056, 2.32728, 12.633801], [4.145741, 6.396571, 12.731822], [9.364015, -1.114792, 12.734627], [8.74641, 2.862464, 12.725794], [11.046468, 1.177823, 12.729601], [9.642631, -3.206745, 10.644724], [9.058894, 0.871101, 10.633778], [2.635133, 2.047729, 10.646564], [10.817488, 3.204062, 10.642885], [4.393726, 4.380691, 10.655671], [8.767564, 2.924512, 8.655648], [2.406153, 4.073968, 8.559848], [4.706211, 2.389328, 8.563655], [4.088606, 6.366584, 8.554822], [9.30688, -1.14478, 8.557627], [10.757159, 3.272172, 6.571209], [4.399557, 4.382946, 6.226045], [6.783963, 2.578652, 6.571547], [9.119432, 0.938202, 6.572069], [2.597117, 1.999008, 6.572098], [4.695679, -0.667775, 17.20622], [10.518215, 5.240995, 16.860195], [7.590305, -0.519351, 17.206249], [1.843034, -0.578853, 17.205697], [7.521799, 5.231375, 17.205359], [6.095427, 0.886142, 19.191777], [9.043388, -2.097063, 19.197805], [6.138719, 6.703259, 19.289798], [9.079271, 3.840657, 19.188972], [9.108878, 6.684221, 19.193999], [5.851414, 2.917528, 0.010574], [7.610928, 5.249665, 21.277035], [4.68751, -0.577771, 21.267928], [8.765111, 5.829563, 0.02152], [5.841692, 0.002127, 0.012413], [7.357194, 4.36565, 2.097671], [4.343743, -1.432429, 2.09545], [4.37335, 1.411135, 2.100476], [7.313901, -1.451468, 1.99965], [4.409232, 7.348855, 2.091643], [8.756941, 5.919566, 4.083229], [5.930821, 0.020416, 4.08409], [11.609587, 5.830644, 4.083752], [5.862316, 5.771142, 4.0832], [2.934406, 0.010796, 4.429254], [8.528103, 4.89594, 14.71824], [5.022863, 0.336463, 14.71735], [7.249509, -1.519051, 14.71738], [9.584978, -3.159501, 14.717902], [6.136743, 6.701486, 15.063404], [10.517697, 5.2436, 12.633801], [7.062061, 0.56393, 12.731822], [6.447695, 4.717849, 12.734627], [2.913769, -0.053857, 12.725794], [5.213827, -1.738497, 12.729601], [6.72631, 2.625896, 10.644724], [6.142574, 6.703742, 10.633778], [8.467774, 4.96405, 10.646564], [4.984847, 0.287742, 10.642885], [7.310047, -1.45195, 10.655671], [2.934923, 0.008191, 8.655648], [5.322473, -1.758673, 8.559848], [10.538852, 5.305648, 8.563655], [7.004926, 0.533943, 8.554822], [6.39056, 4.687861, 8.557627], [4.924518, 0.355851, 6.571209], [7.315878, -1.449695, 6.226045], [3.867642, 8.411293, 6.571547], [6.203112, 6.770843, 6.572069], [8.429758, 4.915328, 6.572098]]}, "relaxed_by_dft_angstrom": {"symbols": ["Au", "Au", "Au", "Au", "Au", "Au", "Au", "Au", "Au", "Au", "Au", "Au", "Au", "Au", "Au", "Au", "Au", "Au", "Au", "Au", "Au", "Au", "Au", "Au", "Au", "Au", "Au", "Au", "Au", "Au", "Au", "Au", "Au", "Au", "Au", "Au", "Au", "Au", "Au", "Au", "Au", "Au", "Au", "Au", "Au", "Au", "Au", "Au", "Au", "Au", "Au", "Au", "Au", "Au", "Au", "Au", "Au", "Au", "Au", "Au", "Au", "Au", "Au", "Au", "Au", "Au", "Au", "Au", "Au", "Au", "Au", "Au", "Au", "Au", "Au", "Au", "Au", "Au", "Au", "Au", "Au", "Au", "Au", "Au", "Au", "Au", "Au", "Au", "Au", "Au", "Au", "Au", "Au", "Au", "Au", "Au", "Au", "Au", "Au", "Au"], "cell": [[8.748961, -2.91632, 0.0], [2.91632, 8.748961, 0.0], [1.749792, -0.583264, 21.268301]], "positions": [[10.526207, 2.264002, 17.208182], [4.684093, 2.327112, 16.847706], [4.674184, 5.304876, 17.207951], [7.659124, 2.337966, 17.210229], [10.451172, -0.59909, 17.207412], [11.932421, 3.810074, 19.191038], [6.125629, 3.748337, 19.205041], [9.05925, 0.8701, 19.289341], [3.245659, 0.915497, 19.188831], [3.271506, 3.769402, 19.191925], [0.018774, 0.001207, 0.010574], [10.532606, -0.584734, 21.27878], [10.524332, 2.340078, 21.271041], [2.928289, 2.911713, 0.018408], [2.920015, 5.836526, 0.010669], [1.5202, 1.441717, 2.098411], [10.181115, 1.48239, 2.097524], [10.206961, 4.336295, 2.100617], [4.393371, 4.381691, 2.000107], [7.326992, 1.503454, 2.084407], [2.926414, 2.98779, 4.081267], [3.001449, 5.850881, 4.082037], [5.793497, 2.913825, 4.07922], [8.778437, -0.053084, 4.081498], [8.768527, 2.92468, 4.441743], [2.686326, 1.989192, 14.716188], [10.850295, 3.246172, 14.715649], [4.344153, 4.324686, 14.715418], [6.682198, 2.663608, 14.71337], [9.05571, 0.869907, 15.075893], [4.681378, 2.329391, 12.634258], [4.146825, 6.405272, 12.732562], [9.359488, -1.122446, 12.734768], [8.755216, 2.871808, 12.718558], [11.051153, 1.176186, 12.731675], [9.642631, -3.206745, 10.644724], [9.061322, 0.867369, 10.63689], [2.629792, 2.049537, 10.64482], [10.822828, 3.202255, 10.644629], [4.391299, 4.384423, 10.652558], [8.771243, 2.922401, 8.655191], [2.401467, 4.075605, 8.557774], [4.697404, 2.379983, 8.570891], [4.093133, 6.374237, 8.554681], [9.305796, -1.153481, 8.556887], [10.766295, 3.262599, 6.573261], [4.396911, 4.381885, 6.213555], [6.770423, 2.588183, 6.576078], [9.108468, 0.927105, 6.574031], [2.602325, 2.005619, 6.5738], [4.693566, -0.652319, 17.208182], [10.516734, 5.243432, 16.847706], [7.590505, -0.527765, 17.207951], [1.826484, -0.578354, 17.210229], [7.534852, 5.233551, 17.207412], [6.09978, 0.893754, 19.191038], [9.041949, -2.084303, 19.205041], [6.142929, 6.702741, 19.289341], [9.0783, 3.831817, 19.188831], [9.104147, 6.685722, 19.191925], [5.851414, 2.917528, 0.010574], [7.616285, 5.247906, 21.27878], [4.691691, -0.576242, 21.271041], [8.760929, 5.828033, 0.018408], [5.836336, 0.003885, 0.010669], [7.352841, 4.358038, 2.098411], [4.348474, -1.433931, 2.097524], [4.374321, 1.419974, 2.100617], [7.309692, -1.450949, 2.000107], [4.410671, 7.336095, 2.084407], [8.759055, 5.90411, 4.081267], [5.917769, 0.018241, 4.082037], [11.626137, 5.830146, 4.07922], [5.862116, 5.779556, 4.081498], [2.935887, 0.008359, 4.441743], [8.518966, 4.905513, 14.716188], [5.017655, 0.329852, 14.715649], [7.260473, -1.507954, 14.715418], [9.598518, -3.169032, 14.71337], [6.139389, 6.702547, 15.075893], [10.514018, 5.245711, 12.634258], [7.063145, 0.572632, 12.732562], [6.443167, 4.710195, 12.734768], [2.922576, -0.044512, 12.718558], [5.218513, -1.740134, 12.731675], [6.72631, 2.625896, 10.644724], [6.145001, 6.700009, 10.63689], [8.462433, 4.965857, 10.64482], [4.990188, 0.285934, 10.644629], [7.307619, -1.448218, 10.652558], [2.938603, 0.00608, 8.655191], [5.317788, -1.757035, 8.557774], [10.530045, 5.296304, 8.570891], [7.009453, 0.541597, 8.554681], [6.389475, 4.67916, 8.556887], [4.933654, 0.346279, 6.573261], [7.313232, -1.450756, 6.213555], [3.854103, 8.420824, 6.576078], [6.192147, 6.759746, 6.574031], [8.434966, 4.92194, 6.5738]]}}, {"cell": "Σ5(100) twist boundary with one Cd", "site": "in place of one Au, 0.0 Å from site 2, 12 neighbours at 2.97–3.09 Å and the next at 4.06", "energy_from_the_grain_eV": -0.152, "k_mesh": [4, 4, 2], "energy_eV": -1311452.3563203579, "stress_GPa": [[1.6695, -0.0284, -0.0745], [-0.0284, 1.5961, 0.0243], [-0.0745, 0.0243, 0.0566]], "total_site_moment_bohr_magnetons": 0.0, "start_made_by": "relaxation in the learned potential PET-OMat", "start_angstrom": {"symbols": ["Au", "Au", "Au", "Au", "Au", "Au", "Au", "Au", "Au", "Au", "Au", "Au", "Au", "Au", "Au", "Au", "Au", "Au", "Au", "Au", "Au", "Au", "Au", "Au", "Cd", "Au", "Au", "Au", "Au", "Au", "Au", "Au", "Au", "Au", "Au", "Au", "Au", "Au", "Au", "Au", "Au", "Au", "Au", "Au", "Au", "Au", "Au", "Au", "Au", "Au", "Au", "Au", "Au", "Au", "Au", "Au", "Au", "Au", "Au", "Au", "Au", "Au", "Au", "Au", "Au", "Au", "Au", "Au", "Au", "Au", "Au", "Au", "Au", "Au", "Au", "Au", "Au", "Au", "Au", "Au", "Au", "Au", "Au", "Au", "Au", "Au", "Au", "Au", "Au", "Au", "Au", "Au", "Au", "Au", "Au", "Au", "Au", "Au", "Au", "Au"], "cell": [[8.748961, -2.91632, 0.0], [2.91632, 8.748961, 0.0], [1.749792, -0.583264, 21.268301]], "positions": [[10.536398, 2.264449, 17.212052], [4.684596, 2.329932, 16.851119], [4.681692, 5.305359, 17.213149], [7.668423, 2.339454, 17.210311], [10.458492, -0.596006, 17.213602], [11.941237, 3.8099, 19.194957], [6.131715, 3.747581, 19.203027], [9.064997, 0.873914, 19.292403], [3.254989, 0.914262, 19.184952], [3.277502, 3.769403, 19.197389], [0.027396, 0.001304, 0.007393], [10.535115, -0.588981, 21.274731], [10.529373, 2.341821, 21.272489], [2.931699, 2.908837, 0.015249], [2.931433, 5.83504, 0.006801], [1.514573, 1.430262, 2.097894], [10.182201, 1.474514, 2.091289], [10.220009, 4.33833, 2.093813], [4.395543, 4.383088, 1.999769], [7.318746, 1.504819, 2.079535], [2.889429, 2.988012, 4.092758], [3.037722, 5.841444, 4.088952], [5.757102, 2.926911, 4.086141], [8.765537, -0.087142, 4.088255], [8.768401, 2.925358, 4.4069], [2.679976, 1.995813, 14.719204], [10.843499, 3.253541, 14.721034], [4.335204, 4.330802, 14.722765], [6.678069, 2.671765, 14.720363], [9.055301, 0.875482, 15.079307], [4.67928, 2.339598, 12.642861], [4.144524, 6.411673, 12.744143], [9.351633, -1.114147, 12.745433], [8.750451, 2.879249, 12.720111], [11.045748, 1.184949, 12.737298], [9.64107, -3.205458, 10.658889], [9.057651, 0.875794, 10.641789], [2.622945, 2.056097, 10.660403], [10.820083, 3.207943, 10.647563], [4.38841, 4.392143, 10.663997], [8.770641, 2.926371, 8.651332], [2.398344, 4.081518, 8.566771], [4.687761, 2.38503, 8.590342], [4.09996, 6.379879, 8.57309], [9.305244, -1.156543, 8.577739], [10.773847, 3.258855, 6.578267], [4.394589, 4.385792, 6.229211], [6.758593, 2.598484, 6.582571], [9.09891, 0.920145, 6.57958], [2.601132, 2.008988, 6.59086], [4.705162, -0.656036, 17.205598], [10.517434, 5.244951, 16.853236], [7.602676, -0.526282, 17.210393], [1.834829, -0.577829, 17.209051], [7.539467, 5.2317, 17.209886], [6.10612, 0.894042, 19.186069], [9.050264, -2.085663, 19.202542], [6.151493, 6.705439, 19.287377], [9.08666, 3.832159, 19.190936], [9.112522, 6.685953, 19.188829], [5.850978, 2.921393, 0.00638], [7.623799, 5.251745, 21.274489], [4.697662, -0.575169, 21.268337], [8.76807, 5.834677, 0.014742], [5.838077, 0.007806, 0.005394], [7.355932, 4.36795, 2.093107], [4.358246, -1.419157, 2.097264], [4.363047, 1.430066, 2.10065], [7.311294, -1.448938, 1.999641], [4.426948, 7.329383, 2.084493], [8.771772, 5.940461, 4.087234], [5.914216, 0.055309, 4.093604], [11.629033, 5.797002, 4.0898], [5.898878, 5.7819, 4.09296], [2.934372, 0.011399, 4.452794], [8.514977, 4.910524, 14.7175], [5.010443, 0.340686, 14.718971], [7.248447, -1.501661, 14.722109], [9.590222, -3.160162, 14.721317], [6.137705, 6.706867, 15.07917], [10.510095, 5.250206, 12.640302], [7.060757, 0.58224, 12.740676], [6.439663, 4.71611, 12.741024], [2.917547, -0.038054, 12.727234], [5.21577, -1.733228, 12.738313], [6.724932, 2.634011, 10.647252], [6.148325, 6.705236, 10.650304], [8.462382, 4.969498, 10.647719], [4.988822, 0.297243, 10.658998], [7.305827, -1.442003, 10.665276], [2.938489, 0.010744, 8.671357], [5.317443, -1.744412, 8.576536], [10.528462, 5.298704, 8.579626], [7.009004, 0.548192, 8.564776], [6.390491, 4.684113, 8.566022], [4.931088, 0.349483, 6.589205], [7.310951, -1.448094, 6.229062], [3.853494, 8.426339, 6.592616], [6.189447, 6.765404, 6.589187], [8.43939, 4.933918, 6.579141]]}, "relaxed_by_dft_angstrom": {"symbols": ["Au", "Au", "Au", "Au", "Au", "Au", "Au", "Au", "Au", "Au", "Au", "Au", "Au", "Au", "Au", "Au", "Au", "Au", "Au", "Au", "Au", "Au", "Au", "Au", "Cd", "Au", "Au", "Au", "Au", "Au", "Au", "Au", "Au", "Au", "Au", "Au", "Au", "Au", "Au", "Au", "Au", "Au", "Au", "Au", "Au", "Au", "Au", "Au", "Au", "Au", "Au", "Au", "Au", "Au", "Au", "Au", "Au", "Au", "Au", "Au", "Au", "Au", "Au", "Au", "Au", "Au", "Au", "Au", "Au", "Au", "Au", "Au", "Au", "Au", "Au", "Au", "Au", "Au", "Au", "Au", "Au", "Au", "Au", "Au", "Au", "Au", "Au", "Au", "Au", "Au", "Au", "Au", "Au", "Au", "Au", "Au", "Au", "Au", "Au", "Au"], "cell": [[8.748961, -2.91632, 0.0], [2.91632, 8.748961, 0.0], [1.749792, -0.583264, 21.268301]], "positions": [[10.536398, 2.264449, 17.212052], [4.684596, 2.329932, 16.851119], [4.681692, 5.305359, 17.213149], [7.668423, 2.339454, 17.210311], [10.458492, -0.596006, 17.213602], [11.941237, 3.8099, 19.194957], [6.131715, 3.747581, 19.203027], [9.064997, 0.873914, 19.292403], [3.254989, 0.914262, 19.184952], [3.277502, 3.769403, 19.197389], [0.027396, 0.001304, 0.007393], [10.535115, -0.588981, 21.274731], [10.529373, 2.341821, 21.272489], [2.931699, 2.908837, 0.015249], [2.931433, 5.83504, 0.006801], [1.514573, 1.430262, 2.097894], [10.182201, 1.474514, 2.091289], [10.220009, 4.33833, 2.093813], [4.395543, 4.383088, 1.999769], [7.318746, 1.504819, 2.079535], [2.889429, 2.988012, 4.092758], [3.037722, 5.841444, 4.088952], [5.757102, 2.926911, 4.086141], [8.765537, -0.087142, 4.088255], [8.768401, 2.925358, 4.4069], [2.679976, 1.995813, 14.719204], [10.843499, 3.253541, 14.721034], [4.335204, 4.330802, 14.722765], [6.678069, 2.671765, 14.720363], [9.055301, 0.875482, 15.079307], [4.67928, 2.339598, 12.642861], [4.144524, 6.411673, 12.744143], [9.351633, -1.114147, 12.745433], [8.750451, 2.879249, 12.720111], [11.045748, 1.184949, 12.737298], [9.64107, -3.205458, 10.658889], [9.057651, 0.875794, 10.641789], [2.622945, 2.056097, 10.660403], [10.820083, 3.207943, 10.647563], [4.38841, 4.392143, 10.663997], [8.770641, 2.926371, 8.651332], [2.398344, 4.081518, 8.566771], [4.687761, 2.38503, 8.590342], [4.09996, 6.379879, 8.57309], [9.305244, -1.156543, 8.577739], [10.773847, 3.258855, 6.578267], [4.394589, 4.385792, 6.229211], [6.758593, 2.598484, 6.582571], [9.09891, 0.920145, 6.57958], [2.601132, 2.008988, 6.59086], [4.705162, -0.656036, 17.205598], [10.517434, 5.244951, 16.853236], [7.602676, -0.526282, 17.210393], [1.834829, -0.577829, 17.209051], [7.539467, 5.2317, 17.209886], [6.10612, 0.894042, 19.186069], [9.050264, -2.085663, 19.202542], [6.151493, 6.705439, 19.287377], [9.08666, 3.832159, 19.190936], [9.112522, 6.685953, 19.188829], [5.850978, 2.921393, 0.00638], [7.623799, 5.251745, 21.274489], [4.697662, -0.575169, 21.268337], [8.76807, 5.834677, 0.014742], [5.838077, 0.007806, 0.005394], [7.355932, 4.36795, 2.093107], [4.358246, -1.419157, 2.097264], [4.363047, 1.430066, 2.10065], [7.311294, -1.448938, 1.999641], [4.426948, 7.329383, 2.084493], [8.771772, 5.940461, 4.087234], [5.914216, 0.055309, 4.093604], [11.629033, 5.797002, 4.0898], [5.898878, 5.7819, 4.09296], [2.934372, 0.011399, 4.452794], [8.514977, 4.910524, 14.7175], [5.010443, 0.340686, 14.718971], [7.248447, -1.501661, 14.722109], [9.590222, -3.160162, 14.721317], [6.137705, 6.706867, 15.07917], [10.510095, 5.250206, 12.640302], [7.060757, 0.58224, 12.740676], [6.439663, 4.71611, 12.741024], [2.917547, -0.038054, 12.727234], [5.21577, -1.733228, 12.738313], [6.724932, 2.634011, 10.647252], [6.148325, 6.705236, 10.650304], [8.462382, 4.969498, 10.647719], [4.988822, 0.297243, 10.658998], [7.305827, -1.442003, 10.665276], [2.938489, 0.010744, 8.671357], [5.317443, -1.744412, 8.576536], [10.528462, 5.298704, 8.579626], [7.009004, 0.548192, 8.564776], [6.390491, 4.684113, 8.566022], [4.931088, 0.349483, 6.589205], [7.310951, -1.448094, 6.229062], [3.853494, 8.426339, 6.592616], [6.189447, 6.765404, 6.589187], [8.43939, 4.933918, 6.579141]]}}, {"cell": "Σ5(100) twist boundary with one Cd", "site": "in place of one Au, 0.0 Å from site 3, 12 neighbours at 2.85–3.10 Å and the next at 4.02", "energy_from_the_grain_eV": -0.088, "k_mesh": [4, 4, 2], "energy_eV": -1311452.2933991654, "stress_GPa": [[1.6993, -0.0077, -0.0521], [-0.0077, 1.6172, -0.0293], [-0.0521, -0.0293, 0.0993]], "total_site_moment_bohr_magnetons": 0.0, "start_made_by": "relaxation in the learned potential PET-OMat", "start_angstrom": {"symbols": ["Au", "Au", "Au", "Au", "Au", "Au", "Au", "Au", "Au", "Au", "Au", "Au", "Au", "Au", "Au", "Au", "Au", "Au", "Au", "Au", "Au", "Au", "Au", "Au", "Au", "Au", "Au", "Au", "Au", "Au", "Au", "Au", "Au", "Au", "Au", "Au", "Au", "Au", "Au", "Au", "Au", "Au", "Au", "Au", "Au", "Au", "Au", "Au", "Au", "Au", "Au", "Au", "Au", "Au", "Au", "Au", "Au", "Au", "Au", "Au", "Au", "Au", "Au", "Au", "Au", "Au", "Au", "Au", "Au", "Cd", "Au", "Au", "Au", "Au", "Au", "Au", "Au", "Au", "Au", "Au", "Au", "Au", "Au", "Au", "Au", "Au", "Au", "Au", "Au", "Au", "Au", "Au", "Au", "Au", "Au", "Au", "Au", "Au", "Au", "Au"], "cell": [[8.748961, -2.91632, 0.0], [2.91632, 8.748961, 0.0], [1.749792, -0.583264, 21.268301]], "positions": [[10.543353, 2.24894, 17.197501], [4.685601, 2.329368, 16.850151], [4.686241, 5.295278, 17.218709], [7.670861, 2.333617, 17.203978], [10.446153, -0.616109, 17.202311], [11.938354, 3.792667, 19.196695], [6.135208, 3.730402, 19.206627], [9.065371, 0.861905, 19.284816], [3.249511, 0.902823, 19.186796], [3.273526, 3.751303, 19.183173], [0.028618, -0.015499, 0.008882], [10.539316, -0.594133, 21.271908], [10.521151, 2.325357, 21.272698], [2.932539, 2.89018, 0.012744], [2.923771, 5.813691, 0.014226], [1.520508, 1.426949, 2.093434], [10.175209, 1.469411, 2.101272], [10.205432, 4.316711, 2.103545], [4.389893, 4.339774, 2.009663], [7.326981, 1.472688, 2.091256], [2.925243, 2.950535, 4.078147], [2.986008, 5.801978, 4.094922], [5.779422, 2.856199, 4.091996], [8.785326, -0.069129, 4.102046], [8.751819, 2.924105, 4.451398], [2.693375, 2.011216, 14.714794], [10.847026, 3.270446, 14.719129], [4.34054, 4.346701, 14.717927], [6.680247, 2.688381, 14.718363], [9.058055, 0.879488, 15.074458], [4.683362, 2.351114, 12.639715], [4.145913, 6.43208, 12.739551], [9.361776, -1.099077, 12.739801], [8.753916, 2.896659, 12.721078], [11.050632, 1.202932, 12.736037], [9.642786, -3.175378, 10.651877], [9.061288, 0.896715, 10.644636], [2.630221, 2.079872, 10.650557], [10.82134, 3.231825, 10.650416], [4.387364, 4.412168, 10.660289], [8.770308, 2.952018, 8.66349], [2.398539, 4.11479, 8.559831], [4.69303, 2.409688, 8.581273], [4.086215, 6.407495, 8.563205], [9.303356, -1.114045, 8.573296], [10.758232, 3.313642, 6.575992], [4.383614, 4.387246, 6.225592], [6.766588, 2.632746, 6.594604], [9.101453, 0.962565, 6.578275], [2.592662, 2.036921, 6.591309], [4.695268, -0.660796, 17.208669], [10.516891, 5.246897, 16.848558], [7.589423, -0.525841, 17.204262], [1.826788, -0.594282, 17.21661], [7.539463, 5.224841, 17.211472], [6.105809, 0.88351, 19.182491], [9.042262, -2.094727, 19.194547], [6.152312, 6.688926, 19.296107], [9.093389, 3.814453, 19.176699], [9.111388, 6.672053, 19.188905], [5.849257, 2.884532, 0.012063], [7.624945, 5.212701, 21.274063], [4.703886, -0.601841, 21.272456], [8.772275, 5.806424, 0.015228], [5.851216, -0.023386, 0.006053], [7.336597, 4.321425, 2.103729], [4.371656, -1.486308, 2.094592], [4.374579, 1.365027, 2.103331], [7.335709, -1.471216, 2.005431], [4.428302, 7.297638, 2.115081], [8.774165, 5.868149, 4.082237], [5.919078, -0.0293, 4.089743], [11.625757, 5.802268, 4.093966], [5.880115, 5.730134, 4.11315], [2.931774, 0.002536, 4.450791], [8.516755, 4.927638, 14.714832], [5.021346, 0.346514, 14.724503], [7.261279, -1.493377, 14.71173], [9.603276, -3.144954, 14.722397], [6.13937, 6.712631, 15.080131], [10.516083, 5.26812, 12.638113], [7.063969, 0.598747, 12.739578], [6.44076, 4.735385, 12.738505], [2.924667, -0.021417, 12.724061], [5.218167, -1.714602, 12.734048], [6.725667, 2.657757, 10.651338], [6.14144, 6.730263, 10.644827], [8.460351, 4.99778, 10.648585], [4.991298, 0.315683, 10.650757], [7.305721, -1.418468, 10.660543], [2.940043, 0.035254, 8.66252], [5.310261, -1.715917, 8.562371], [10.522829, 5.331895, 8.584131], [7.006867, 0.576125, 8.562699], [6.381742, 4.717488, 8.571012], [4.933609, 0.389782, 6.570455], [7.302878, -1.430424, 6.236809], [3.8469, 8.465483, 6.597596], [6.175931, 6.793494, 6.579115], [8.419542, 4.959885, 6.593074]]}, "relaxed_by_dft_angstrom": {"symbols": ["Au", "Au", "Au", "Au", "Au", "Au", "Au", "Au", "Au", "Au", "Au", "Au", "Au", "Au", "Au", "Au", "Au", "Au", "Au", "Au", "Au", "Au", "Au", "Au", "Au", "Au", "Au", "Au", "Au", "Au", "Au", "Au", "Au", "Au", "Au", "Au", "Au", "Au", "Au", "Au", "Au", "Au", "Au", "Au", "Au", "Au", "Au", "Au", "Au", "Au", "Au", "Au", "Au", "Au", "Au", "Au", "Au", "Au", "Au", "Au", "Au", "Au", "Au", "Au", "Au", "Au", "Au", "Au", "Au", "Cd", "Au", "Au", "Au", "Au", "Au", "Au", "Au", "Au", "Au", "Au", "Au", "Au", "Au", "Au", "Au", "Au", "Au", "Au", "Au", "Au", "Au", "Au", "Au", "Au", "Au", "Au", "Au", "Au", "Au", "Au"], "cell": [[8.748961, -2.91632, 0.0], [2.91632, 8.748961, 0.0], [1.749792, -0.583264, 21.268301]], "positions": [[10.540771, 2.251866, 17.201159], [4.686247, 2.328946, 16.84891], [4.683167, 5.297093, 17.218722], [7.667587, 2.331313, 17.207416], [10.447614, -0.615425, 17.202991], [11.940695, 3.79167, 19.200986], [6.131345, 3.729307, 19.209034], [9.063052, 0.858718, 19.286021], [3.251754, 0.901142, 19.190182], [3.272685, 3.75016, 19.185186], [0.031421, -0.014026, 0.014081], [10.537053, -0.597015, 21.271615], [10.522117, 2.322567, 21.273038], [2.931952, 2.889737, 0.016433], [2.924269, 5.817685, 0.019331], [1.521791, 1.423526, 2.096213], [10.174946, 1.469557, 2.095735], [10.208231, 4.321135, 2.100191], [4.391011, 4.346755, 2.004053], [7.326887, 1.476048, 2.092787], [2.925348, 2.955983, 4.074151], [2.986132, 5.807271, 4.083621], [5.779121, 2.867311, 4.088071], [8.787963, -0.070124, 4.097156], [8.754037, 2.920543, 4.44941], [2.694046, 2.012689, 14.713546], [10.849457, 3.269621, 14.719197], [4.342485, 4.348034, 14.717563], [6.682081, 2.688831, 14.71908], [9.05749, 0.881181, 15.078136], [4.684258, 2.354334, 12.638655], [4.144873, 6.432503, 12.737323], [9.360715, -1.096776, 12.73944], [8.753292, 2.897628, 12.72258], [11.050158, 1.204036, 12.734815], [9.641859, -3.175862, 10.649219], [9.058778, 0.89794, 10.644804], [2.628989, 2.080799, 10.650482], [10.820281, 3.232862, 10.647569], [4.385858, 4.413388, 10.657653], [8.768966, 2.95164, 8.661838], [2.396334, 4.112182, 8.559025], [4.692439, 2.410924, 8.576413], [4.087685, 6.405298, 8.558107], [9.301871, -1.117523, 8.571992], [10.76271, 3.30556, 6.571912], [4.385502, 4.391014, 6.216055], [6.76734, 2.624064, 6.589484], [9.102451, 0.956986, 6.577974], [2.594394, 2.034951, 6.58758], [4.698958, -0.661784, 17.211912], [10.520801, 5.246109, 16.848729], [7.589384, -0.530119, 17.208849], [1.830268, -0.59134, 17.217388], [7.537953, 5.222145, 17.213779], [6.106371, 0.879393, 19.190786], [9.041147, -2.097441, 19.196478], [6.150382, 6.68706, 19.300385], [9.091355, 3.812463, 19.181312], [9.106861, 6.669071, 19.197238], [5.850819, 2.887238, 0.014303], [7.620514, 5.213719, 21.281669], [4.69898, -0.605088, 21.282398], [8.771043, 5.805663, 0.016593], [5.84721, -0.022633, 0.010733], [7.342206, 4.325512, 2.105294], [4.362233, -1.481499, 2.095886], [4.375246, 1.368667, 2.105116], [7.333205, -1.469975, 2.001878], [4.426023, 7.305302, 2.116543], [8.770191, 5.877125, 4.080047], [5.923788, -0.022357, 4.088839], [11.626982, 5.801832, 4.089586], [5.871677, 5.742183, 4.101928], [2.936203, 0.000805, 4.457223], [8.520598, 4.92818, 14.71763], [5.019351, 0.346562, 14.724588], [7.262281, -1.491567, 14.713125], [9.606378, -3.143935, 14.721636], [6.141833, 6.713689, 15.083208], [10.517001, 5.26963, 12.63768], [7.062072, 0.598755, 12.73954], [6.440607, 4.737208, 12.739761], [2.923617, -0.019467, 12.722162], [5.216679, -1.714688, 12.735544], [6.72343, 2.657526, 10.650764], [6.139739, 6.729564, 10.643403], [8.459506, 4.995523, 10.651664], [4.988016, 0.316076, 10.650897], [7.3032, -1.419252, 10.66165], [2.939624, 0.035495, 8.661356], [5.309979, -1.722781, 8.564845], [10.523672, 5.330252, 8.580052], [7.005569, 0.574177, 8.565004], [6.382578, 4.712809, 8.568046], [4.936104, 0.38172, 6.573514], [7.306465, -1.43161, 6.232391], [3.850771, 8.460555, 6.59324], [6.184504, 6.786477, 6.577461], [8.425425, 4.950805, 6.587363]]}}, {"cell": "Σ5(100) twist boundary with one Cd", "site": "in place of one Au, 0.1 Å from site 1, with like sites only 2.70 Å apart, 10 neighbours at 2.70–3.05 Å and the next at 3.51", "energy_from_the_grain_eV": -0.082, "k_mesh": [4, 4, 2], "energy_eV": -1311452.2869055043, "stress_GPa": [[1.6573, -0.0487, -0.0672], [-0.0487, 1.6132, 0.1131], [-0.0672, 0.1131, 0.0761]], "total_site_moment_bohr_magnetons": 0.0, "start_made_by": "relaxation in the learned potential PET-OMat", "start_angstrom": {"symbols": ["Au", "Au", "Au", "Au", "Au", "Au", "Au", "Au", "Au", "Au", "Au", "Au", "Au", "Au", "Au", "Au", "Au", "Au", "Au", "Au", "Au", "Au", "Au", "Au", "Au", "Au", "Au", "Au", "Au", "Au", "Au", "Au", "Au", "Au", "Au", "Au", "Au", "Au", "Au", "Au", "Au", "Au", "Au", "Au", "Au", "Au", "Au", "Cd", "Au", "Au", "Au", "Au", "Au", "Au", "Au", "Au", "Au", "Au", "Au", "Au", "Au", "Au", "Au", "Au", "Au", "Au", "Au", "Au", "Au", "Au", "Au", "Au", "Au", "Au", "Au", "Au", "Au", "Au", "Au", "Au", "Au", "Au", "Au", "Au", "Au", "Au", "Au", "Au", "Au", "Au", "Au", "Au", "Au", "Au", "Au", "Au", "Au", "Au", "Au", "Au"], "cell": [[8.748961, -2.91632, 0.0], [2.91632, 8.748961, 0.0], [1.749792, -0.583264, 21.268301]], "positions": [[10.508676, 2.295468, 17.228437], [4.685325, 2.336856, 16.854447], [4.656785, 5.336178, 17.199582], [7.655351, 2.378753, 17.214189], [10.4442, -0.560102, 17.214984], [11.924906, 3.857145, 19.188081], [6.111452, 3.79346, 19.202168], [9.041952, 0.90996, 19.295847], [3.232989, 0.960754, 19.194234], [3.262066, 3.814163, 19.198632], [0.012528, 0.06165, 0.009094], [10.516879, -0.526743, 21.2827], [10.514229, 2.399429, 21.271701], [2.913706, 2.966651, 0.015052], [2.903163, 5.901265, 0.004353], [1.503941, 1.515893, 2.096434], [10.176946, 1.557818, 2.097591], [10.208405, 4.414547, 2.107956], [4.35902, 4.453041, 1.989137], [7.306431, 1.574838, 2.064538], [2.885445, 3.047505, 4.105491], [3.008324, 5.93017, 4.089047], [5.781194, 3.011615, 4.035743], [8.74301, 0.03971, 4.05986], [8.789742, 2.985948, 4.427465], [2.689841, 1.955462, 14.737982], [10.86504, 3.212954, 14.722307], [4.363233, 4.291599, 14.724579], [6.690258, 2.617072, 14.706818], [9.061188, 0.863655, 15.079561], [4.690133, 2.288949, 12.638352], [4.159165, 6.361883, 12.747173], [9.362669, -1.152612, 12.753787], [8.767621, 2.829599, 12.718541], [11.064115, 1.132791, 12.745621], [9.64533, -3.253164, 10.671089], [9.080233, 0.820638, 10.631019], [2.635128, 1.995665, 10.670368], [10.835759, 3.151013, 10.66285], [4.408939, 4.329223, 10.659621], [8.781699, 2.873705, 8.639079], [2.442529, 4.015045, 8.579507], [4.721941, 2.287558, 8.57619], [4.091966, 6.330923, 8.583292], [9.341592, -1.205323, 8.559422], [10.770121, 3.244356, 6.590347], [4.377255, 4.360229, 6.213544], [6.776299, 2.4708, 6.500032], [9.211716, 0.882151, 6.575378], [2.678129, 1.937856, 6.571095], [4.680111, -0.621253, 17.222414], [10.513231, 5.253241, 16.856555], [7.57605, -0.492991, 17.201308], [1.824176, -0.540787, 17.215597], [7.529519, 5.271775, 17.209521], [6.09152, 0.939563, 19.189033], [9.030208, -2.038519, 19.20464], [6.133515, 6.738283, 19.290211], [9.065191, 3.878543, 19.197511], [9.098991, 6.730628, 19.196859], [5.835494, 2.982535, 0.010658], [7.60927, 5.306105, 21.284824], [4.68053, -0.523749, 21.267453], [8.759329, 5.887276, 0.018077], [5.819876, 0.063574, 0.0158], [7.362643, 4.438579, 2.090894], [4.356051, -1.361034, 2.104928], [4.339667, 1.490088, 2.099768], [7.292441, -1.388691, 2.010082], [4.405834, 7.407446, 2.078679], [8.757837, 5.99108, 4.115259], [5.899954, 0.134887, 4.097851], [11.640177, 5.915169, 4.082278], [5.857281, 5.844102, 4.057235], [2.939775, 0.012484, 4.44644], [8.520523, 4.858545, 14.732045], [5.027442, 0.301831, 14.716445], [7.259703, -1.535932, 14.729579], [9.593705, -3.201977, 14.716851], [6.14272, 6.695984, 15.081762], [10.514691, 5.20779, 12.651188], [7.070119, 0.528886, 12.726541], [6.453738, 4.657716, 12.733749], [2.927569, -0.07952, 12.740213], [5.219279, -1.790146, 12.74915], [6.742061, 2.555336, 10.632811], [6.145012, 6.645372, 10.660849], [8.47363, 4.902958, 10.657732], [4.996842, 0.225266, 10.659846], [7.323115, -1.495246, 10.669791], [2.928383, -0.054031, 8.678239], [5.303072, -1.837731, 8.614156], [10.543292, 5.266046, 8.590069], [7.037079, 0.467607, 8.533774], [6.396195, 4.580189, 8.546953], [4.925076, 0.176863, 6.61539], [7.361205, -1.421295, 6.214109], [3.856322, 8.38032, 6.57047], [6.147117, 6.657884, 6.609112], [8.455188, 4.912732, 6.579357]]}, "relaxed_by_dft_angstrom": {"symbols": ["Au", "Au", "Au", "Au", "Au", "Au", "Au", "Au", "Au", "Au", "Au", "Au", "Au", "Au", "Au", "Au", "Au", "Au", "Au", "Au", "Au", "Au", "Au", "Au", "Au", "Au", "Au", "Au", "Au", "Au", "Au", "Au", "Au", "Au", "Au", "Au", "Au", "Au", "Au", "Au", "Au", "Au", "Au", "Au", "Au", "Au", "Au", "Cd", "Au", "Au", "Au", "Au", "Au", "Au", "Au", "Au", "Au", "Au", "Au", "Au", "Au", "Au", "Au", "Au", "Au", "Au", "Au", "Au", "Au", "Au", "Au", "Au", "Au", "Au", "Au", "Au", "Au", "Au", "Au", "Au", "Au", "Au", "Au", "Au", "Au", "Au", "Au", "Au", "Au", "Au", "Au", "Au", "Au", "Au", "Au", "Au", "Au", "Au", "Au", "Au"], "cell": [[8.748961, -2.91632, 0.0], [2.91632, 8.748961, 0.0], [1.749792, -0.583264, 21.268301]], "positions": [[10.511107, 2.297871, 17.226708], [4.684723, 2.340536, 16.851629], [4.658035, 5.338296, 17.200691], [7.656187, 2.384539, 17.215554], [10.445861, -0.55649, 17.213618], [11.924766, 3.861123, 19.187501], [6.112894, 3.798574, 19.206876], [9.041424, 0.915829, 19.296234], [3.236248, 0.965376, 19.195101], [3.262239, 3.817619, 19.199565], [0.009105, 0.064231, 0.010834], [10.519103, -0.52631, 21.28131], [10.514986, 2.399468, 21.272063], [2.916875, 2.966947, 0.019027], [2.903848, 5.90027, 0.009843], [1.505536, 1.510948, 2.098031], [10.175387, 1.549397, 2.100428], [10.205981, 4.408233, 2.10649], [4.366768, 4.44525, 1.993841], [7.311873, 1.566574, 2.068457], [2.90393, 3.035663, 4.101616], [3.001729, 5.916948, 4.086034], [5.795572, 2.993619, 4.05124], [8.756754, 0.022031, 4.069463], [8.778935, 2.976943, 4.434032], [2.690372, 1.953295, 14.734454], [10.864301, 3.212793, 14.718876], [4.359126, 4.293104, 14.724231], [6.686848, 2.620803, 14.709898], [9.061344, 0.862686, 15.079922], [4.688926, 2.286867, 12.637875], [4.157856, 6.358968, 12.740104], [9.364861, -1.155814, 12.747834], [8.765676, 2.824041, 12.725453], [11.064759, 1.131586, 12.73999], [9.648639, -3.254418, 10.666675], [9.075666, 0.822025, 10.631346], [2.635054, 1.994575, 10.664557], [10.834491, 3.152197, 10.656402], [4.40846, 4.330011, 10.656316], [8.774021, 2.878424, 8.64716], [2.435341, 4.018951, 8.576224], [4.720021, 2.301158, 8.577355], [4.097118, 6.328798, 8.572617], [9.333375, -1.202624, 8.557334], [10.765851, 3.240271, 6.589008], [4.382622, 4.36316, 6.208011], [6.771871, 2.49558, 6.519211], [9.178315, 0.895178, 6.584425], [2.657858, 1.949069, 6.57624], [4.681789, -0.618072, 17.222962], [10.515138, 5.256576, 16.851805], [7.577528, -0.49101, 17.201724], [1.82618, -0.533922, 17.213888], [7.528567, 5.2755, 17.213536], [6.09222, 0.942745, 19.190494], [9.030568, -2.033316, 19.203362], [6.128711, 6.746609, 19.292152], [9.06708, 3.882797, 19.198447], [9.096128, 6.73442, 19.1986], [5.836133, 2.979749, 0.014702], [7.605823, 5.308199, 21.284819], [4.679021, -0.521643, 21.272395], [8.75789, 5.889308, 0.017581], [5.819779, 0.061962, 0.01649], [7.359192, 4.431045, 2.087932], [4.349812, -1.369803, 2.106466], [4.347821, 1.480987, 2.104632], [7.294286, -1.390887, 2.010106], [4.403744, 7.404137, 2.082452], [8.753055, 5.976193, 4.109137], [5.908197, 0.1137, 4.09671], [11.635032, 5.899927, 4.083527], [5.851615, 5.831, 4.061296], [2.940272, 0.014282, 4.451883], [8.519594, 4.860208, 14.734024], [5.031114, 0.299712, 14.715294], [7.264116, -1.536198, 14.727521], [9.59507, -3.202499, 14.71446], [6.142872, 6.695094, 15.082107], [10.516429, 5.203857, 12.64821], [7.070005, 0.526874, 12.726222], [6.453526, 4.659791, 12.736645], [2.930395, -0.085367, 12.738557], [5.224936, -1.791648, 12.744897], [6.738644, 2.561398, 10.638923], [6.147842, 6.647081, 10.655072], [8.472357, 4.903725, 10.659164], [4.996905, 0.226798, 10.65572], [7.32278, -1.496915, 10.663673], [2.93098, -0.050697, 8.672882], [5.309879, -1.830425, 8.60385], [10.5461, 5.261332, 8.589104], [7.029784, 0.47586, 8.53276], [6.393196, 4.594351, 8.545028], [4.927729, 0.217968, 6.609773], [7.35279, -1.437048, 6.209997], [3.861425, 8.374463, 6.569979], [6.175961, 6.67347, 6.598813], [8.45767, 4.905946, 6.580898]]}}], "run_times": ["r²SCAN equation of state in the DFT code (1 atoms): 14 s on 16 vCPUs (Intel Xeon).", "vibrations with the learned potential PET-OMat (108 atoms): 68 s on 16 vCPUs (Intel Xeon).", "search for sites, and vibrations, with the learned potential PET-OMat, 4 runs (96 to 108 atoms): 94 to 290 s each on 16 vCPUs (AMD EPYC).", "r²SCAN relaxation, 7 runs (96 to 108 atoms): 96 to 301 s each on 16 vCPUs (AMD EPYC, Intel Xeon).", "search for the boundary's structure with the learned potential PET-OMat, 3 runs (96 to 100 atoms): 54 to 71 s each on 16 vCPUs (AMD EPYC, Intel Xeon).", "r²SCAN relaxation, 7 runs (96 to 100 atoms): 115 to 382 s each on 60 vCPUs (AMD EPYC, Intel Xeon)."]}